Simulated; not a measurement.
{"series": "Quadrupole couplings: added H atoms in amorphous Ga–Zn oxide (Ga:Zn = 1:1)", "what_changes": "the site", "about": "These values are gathered from the members' own records, and the series may have further members that aren't given here. A pair of members is compared in the methods that have both. The methods disagree on it if two put it in opposite orders, each by more than any stated margin, and it's otherwise too close to tell if one is within that margin. Signs are counted likewise. A percentage is null where the mean size is within the margin. Agreement between methods doesn't show that they're right.", "quantities": [{"quantity": "the size of ⁷¹Ga's C_Q at a metal with a share of the trapped electrons at charge −1 (with two electrons trapped on metals), in MHz", "methods_and_checks": ["Plane-wave PAW DFT in VASP 6.6.1, with the potentials In_d, Ga_d_GW, Zn, O and H, at 450 eV, in a periodic amorphous cell of about 72 metal atoms, made self-consistent at the one k-point (¼, ¼, ¼). Each run begins with a rough one in PBEsol, which in a charged cell gives a BRMIX warning, as it starts from neutral atoms. Every run is a single point at a structure that r²SCAN relaxed in our DFT code, in a cell that a learned potential had quenched. A defect's structure is a minimum from a search about one site. It needn't be the lowest there, nor its charge the stable one. The cell has one defect for about 100 O, and a uniform background cancels any charge. Its O are matched to the perfect film's by the least movement, which also names any vacant site, and a distance from the defect is from the nearest of that site and its H. r²SCAN and LAK are meta-GGAs, and HSE06 is a screened hybrid. A quadrupole coupling, as NMR sees it, is C_Q = eQV_zz/h, where V_zz is the largest principal value in size of the electric field gradient at the nucleus, with the atoms at rest and no spin. η is that tensor's asymmetry, from 0 to 1, and near 1 the sign of C_Q means little. Q is 2.85783 for ²H, −25.58 for ¹⁷O, 772 for ¹¹⁵In, 107 for ⁷¹Ga and 122 for ⁶⁷Zn, in mb (Pyykkö, Mol. Phys. 116, 1328, 2018), the last good to 8%. The cores are frozen, so their polarisation is left out. The atoms described are any H, any hydroxyl's O, the nearest metal to any H on metal and, where electrons are trapped, the nearby metal or pair of metals whose spheres gain most s electrons in r²SCAN. Beside an H, those must also match the metals that hold the electrons in our DFT code. If that leaves no O or no metal, the most changed one is added, which is that within 4 Å whose 1s level the defect moves most, up or down. In, Ga and Zn count as bonded to O within 2.65, 2.35 and 2.5 Å, and to H within 2.45, 2.2 and 2.25, and H to O within 1.3. Against PySCF's r²SCAN with all electrons in 11 small molecules, the gradients at In, Ga and Zn were on average 10 to 12% too small with the usual potentials, and 2 to 4% with semicore ones, which free the next s and p shells. With either they were about 4% too small at O, and 3% too large at H. In four cells of amorphous InGaZnO₄, semicore potentials raised In's by 10%, Ga's by 9% and Zn's by 4%. No value here is corrected for that. In five defects' cells with the usual potentials, a cutoff of 600 eV or four k-points moved an element's in r²SCAN by under 1% on average. No larger cell was tried, and no second code has repeated a film. Against seven measured couplings of Zn, Ga and O in crystalline oxides and hydroxides, r²SCAN's median miss was 20%, which misses our bar of 15%, LAK's 20% and HSE06's 18%. r²SCAN's were 20 to 26% too small at three Ga, 43% at the one Zn, and up to 17% too large at three O. With semicore potentials, which we tried afterwards, its median miss was 18%. We found none at In or H, or in a film."], "members": [{"member": "cell 1, site 110, Ga 10 (3 O)", "note": "Its form leaves a lasting rearrangement of the film. Its form is of a sort that in HSE06 is almost never as stable as charge +1, except in Ga-rich films with no In.", "r²SCAN": 25.9, "LAK": 27.1, "HSE06": 27.2}, {"member": "cell 1, site 110, Ga 12 (3 O)", "note": "Its form leaves a lasting rearrangement of the film. Its form is of a sort that in HSE06 is almost never as stable as charge +1, except in Ga-rich films with no In.", "r²SCAN": 19.4, "LAK": 20.7, "HSE06": 20.5}, {"member": "cell 1, site 138, Ga 14 (3 O)", "note": "Its form is shallow in r²SCAN, and may ionise in a larger cell. Its form leaves a lasting rearrangement of the film. Its form is of a sort that in HSE06 is almost never as stable as charge +1, except in Ga-rich films with no In.", "r²SCAN": 21.1, "LAK": 22.3, "HSE06": 22.8}, {"member": "cell 1, site 151, Ga 15 (3 O)", "note": "Its form leaves a lasting rearrangement of the film. Its form is of a sort that in HSE06 is almost never as stable as charge +1, except in Ga-rich films with no In.", "r²SCAN": 26.1, "LAK": 27.8, "HSE06": 27.2}, {"member": "cell 1, site 151, Ga 31 (3 O)", "note": "Its form leaves a lasting rearrangement of the film. Its form is of a sort that in HSE06 is almost never as stable as charge +1, except in Ga-rich films with no In.", "r²SCAN": 20.6, "LAK": 22.1, "HSE06": 21.4}, {"member": "cell 2, site 102, Ga 34 (3 O)", "note": "Its form leaves a lasting rearrangement of the film. Its form is of a sort that in HSE06 is almost never as stable as charge +1, except in Ga-rich films with no In.", "r²SCAN": 38.5, "LAK": 40.3, "HSE06": 40.2}, {"member": "cell 3, site 128, Ga 24 (3 O)", "note": "Its form leaves a lasting rearrangement of the film. Its form is of a sort that in HSE06 is almost never as stable as charge +1, except in Ga-rich films with no In.", "r²SCAN": 26.6, "LAK": 27.4, "HSE06": 27.8}, {"member": "cell 3, site 78, Ga 31 (3 O)", "note": "Its form leaves a lasting rearrangement of the film. Its form is of a sort that in HSE06 is almost never as stable as charge +1, except in Ga-rich films with no In.", "r²SCAN": 29.5, "LAK": 30.9, "HSE06": 31.1}, {"member": "cell 3, site 80, Ga 27 (3 O)", "note": "Its form is of a sort that in HSE06 is almost never as stable as charge +1, except in Ga-rich films with no In.", "r²SCAN": 22.0, "LAK": 22.8, "HSE06": 22.8}, {"member": "cell 3, site 80, Ga 7 (3 O)", "note": "Its form is of a sort that in HSE06 is almost never as stable as charge +1, except in Ga-rich films with no In.", "r²SCAN": 26.4, "LAK": 27.1, "HSE06": 27.2}, {"member": "cell 3, site 89, Ga 16 (3 O)", "note": "Its form leaves a lasting rearrangement of the film. Its form is of a sort that in HSE06 is almost never as stable as charge +1, except in Ga-rich films with no In.", "r²SCAN": 30.0, "LAK": 31.0, "HSE06": 31.4}, {"member": "cell 4, site 106, Ga 28 (3 O)", "note": "Its form lies over another that a wider search found at its site. Its form is of a sort that in HSE06 is almost never as stable as charge +1, except in Ga-rich films with no In.", "r²SCAN": 26.2, "LAK": 27.5, "HSE06": 27.7}, {"member": "cell 4, site 148, Ga 28 (3 O)", "note": "Its form leaves a lasting rearrangement of the film. Its form is of a sort that in HSE06 is almost never as stable as charge +1, except in Ga-rich films with no In.", "r²SCAN": 25.5, "LAK": 26.4, "HSE06": 26.7}, {"member": "cell 4, site 72, Ga 9 (3 O)", "note": "Its form leaves a lasting rearrangement of the film. Its form is of a sort that in HSE06 is almost never as stable as charge +1, except in Ga-rich films with no In.", "r²SCAN": 35.7, "LAK": 36.2, "HSE06": 36.5}, {"member": "cell 4, site 82, Ga 16 (3 O)", "note": "Its form leaves a lasting rearrangement of the film. Its form lies over another that a wider search found at its site. Its form is of a sort that in HSE06 is almost never as stable as charge +1, except in Ga-rich films with no In.", "r²SCAN": 19.2, "LAK": 20.9, "HSE06": 20.0}, {"member": "cell 4, site 82, Ga 20 (3 O)", "note": "Its form leaves a lasting rearrangement of the film. Its form lies over another that a wider search found at its site. Its form is of a sort that in HSE06 is almost never as stable as charge +1, except in Ga-rich films with no In.", "r²SCAN": 15.1, "LAK": 16.0, "HSE06": 15.6}, {"member": "cell 5, site 101, Ga 23 (4 O)", "note": "Its form is of a sort that in HSE06 is almost never as stable as charge +1, except in Ga-rich films with no In.", "r²SCAN": 27.2, "LAK": 28.8, "HSE06": 28.4}, {"member": "cell 5, site 101, Ga 6 (3 O)", "note": "Its form is of a sort that in HSE06 is almost never as stable as charge +1, except in Ga-rich films with no In.", "r²SCAN": 24.5, "LAK": 25.4, "HSE06": 25.5}, {"member": "cell 5, site 148, Ga 17 (3 O)", "note": "Its form leaves a lasting rearrangement of the film. Its form is of a sort that in HSE06 is almost never as stable as charge +1, except in Ga-rich films with no In.", "r²SCAN": 32.0, "LAK": 33.2, "HSE06": 33.7}, {"member": "cell 5, site 79, Ga 1 (3 O)", "note": "Its form leaves a lasting rearrangement of the film. Its form is of a sort that in HSE06 is almost never as stable as charge +1, except in Ga-rich films with no In.", "LAK": 34.8, "HSE06": 34.7}, {"member": "cell 5, site 79, Ga 9 (3 O)", "note": "Its form leaves a lasting rearrangement of the film. Its form is of a sort that in HSE06 is almost never as stable as charge +1, except in Ga-rich films with no In.", "r²SCAN": 13.5, "LAK": 14.3, "HSE06": 14.3}, {"member": "cell 5, site 85, Ga 7 (3 O)", "note": "Its form is of a sort that in HSE06 is almost never as stable as charge +1, except in Ga-rich films with no In.", "r²SCAN": 25.4, "LAK": 26.8, "HSE06": 26.7}, {"member": "cell 6, site 107, Ga 2 (3 O)", "note": "Its form is of a sort that in HSE06 is almost never as stable as charge +1, except in Ga-rich films with no In.", "r²SCAN": 25.5, "LAK": 26.7, "HSE06": 26.9}, {"member": "cell 6, site 135, Ga 28 (3 O)", "note": "Its form leaves a lasting rearrangement of the film. Its form lies over another that a wider search found at its site. Its form is of a sort that in HSE06 is almost never as stable as charge +1, except in Ga-rich films with no In.", "r²SCAN": 42.1, "LAK": 43.5, "HSE06": 43.9}, {"member": "cell 6, site 135, from a search of the whole cell, Ga 28 (3 O)", "note": "Its form leaves a lasting rearrangement of the film. Its form is of a sort that in HSE06 is almost never as stable as charge +1, except in Ga-rich films with no In.", "r²SCAN": 35.0, "LAK": 36.5, "HSE06": 36.2}, {"member": "cell 6, site 87, Ga 2 (3 O)", "note": "Its form is of a sort that in HSE06 is almost never as stable as charge +1, except in Ga-rich films with no In.", "r²SCAN": 25.2, "LAK": 26.3, "HSE06": 26.5}, {"member": "cell 6, site 89, Ga 15 (3 O)", "note": "Its form leaves a lasting rearrangement of the film. Its form is of a sort that in HSE06 is almost never as stable as charge +1, except in Ga-rich films with no In.", "r²SCAN": 27.1, "LAK": 27.6, "HSE06": 28.1}, {"member": "cell 6, site 89, Ga 29 (3 O)", "note": "Its form leaves a lasting rearrangement of the film. Its form is of a sort that in HSE06 is almost never as stable as charge +1, except in Ga-rich films with no In.", "r²SCAN": 20.8, "LAK": 21.8, "HSE06": 21.9}, {"member": "cell 7, site 116, Ga 33 (3 O)", "note": "Its form is of a sort that in HSE06 is almost never as stable as charge +1, except in Ga-rich films with no In.", "r²SCAN": 32.4, "HSE06": 34.0}, {"member": "cell 7, site 150, Ga 17 (3 O)", "note": "Its form is of a sort that in HSE06 is almost never as stable as charge +1, except in Ga-rich films with no In.", "r²SCAN": 32.4, "LAK": 33.3, "HSE06": 33.4}, {"member": "cell 7, site 150, Ga 23 (3 O)", "note": "Its form is of a sort that in HSE06 is almost never as stable as charge +1, except in Ga-rich films with no In.", "r²SCAN": 10.1, "LAK": 10.5, "HSE06": 10.6}, {"member": "cell 7, site 82, Ga 10 (3 O)", "note": "Its form is of a sort that in HSE06 is almost never as stable as charge +1, except in Ga-rich films with no In.", "r²SCAN": 22.9, "LAK": 24.2, "HSE06": 24.3}, {"member": "cell 7, site 82, Ga 29 (3 O)", "note": "Its form is of a sort that in HSE06 is almost never as stable as charge +1, except in Ga-rich films with no In.", "r²SCAN": 34.4, "LAK": 35.6, "HSE06": 35.6}, {"member": "cell 7, site 87, Ga 11 (3 O)", "note": "Its form leaves a lasting rearrangement of the film. Its form is of a sort that in HSE06 is almost never as stable as charge +1, except in Ga-rich films with no In.", "r²SCAN": 23.8, "LAK": 25.1, "HSE06": 25.1}, {"member": "cell 8, site 138, Ga 24 (3 O)", "note": "Its form is of a sort that in HSE06 is almost never as stable as charge +1, except in Ga-rich films with no In.", "r²SCAN": 26.0, "LAK": 27.2, "HSE06": 27.7}, {"member": "cell 8, site 152, Ga 4 (3 O)", "note": "Its form leaves a lasting rearrangement of the film. Its form is of a sort that in HSE06 is almost never as stable as charge +1, except in Ga-rich films with no In.", "r²SCAN": 12.6, "LAK": 14.0, "HSE06": 13.9}, {"note": "Its form lies over another that a wider search found at its site. Its form is of a sort that in HSE06 is almost never as stable as charge +1, except in Ga-rich films with no In."}, {"member": "cell 8, site 98, Ga 32 (3 O)", "note": "Its form leaves a lasting rearrangement of the film. Its form is of a sort that in HSE06 is almost never as stable as charge +1, except in Ga-rich films with no In.", "r²SCAN": 24.6, "LAK": 26.1, "HSE06": 25.9}]}, {"quantity": "the size of ⁷¹Ga's C_Q at the most changed metal within 4 Å at charge +1, in MHz", "methods_and_checks": ["Plane-wave PAW DFT in VASP 6.6.1, with the potentials In_d, Ga_d_GW, Zn, O and H, at 450 eV, in a periodic amorphous cell of about 72 metal atoms, made self-consistent at the one k-point (¼, ¼, ¼). Each run begins with a rough one in PBEsol, which in a charged cell gives a BRMIX warning, as it starts from neutral atoms. Every run is a single point at a structure that r²SCAN relaxed in our DFT code, in a cell that a learned potential had quenched. A defect's structure is a minimum from a search about one site. It needn't be the lowest there, nor its charge the stable one. The cell has one defect for about 100 O, and a uniform background cancels any charge. Its O are matched to the perfect film's by the least movement, which also names any vacant site, and a distance from the defect is from the nearest of that site and its H. r²SCAN and LAK are meta-GGAs, and HSE06 is a screened hybrid. A quadrupole coupling, as NMR sees it, is C_Q = eQV_zz/h, where V_zz is the largest principal value in size of the electric field gradient at the nucleus, with the atoms at rest and no spin. η is that tensor's asymmetry, from 0 to 1, and near 1 the sign of C_Q means little. Q is 2.85783 for ²H, −25.58 for ¹⁷O, 772 for ¹¹⁵In, 107 for ⁷¹Ga and 122 for ⁶⁷Zn, in mb (Pyykkö, Mol. Phys. 116, 1328, 2018), the last good to 8%. The cores are frozen, so their polarisation is left out. The atoms described are any H, any hydroxyl's O, the nearest metal to any H on metal and, where electrons are trapped, the nearby metal or pair of metals whose spheres gain most s electrons in r²SCAN. Beside an H, those must also match the metals that hold the electrons in our DFT code. If that leaves no O or no metal, the most changed one is added, which is that within 4 Å whose 1s level the defect moves most, up or down. In, Ga and Zn count as bonded to O within 2.65, 2.35 and 2.5 Å, and to H within 2.45, 2.2 and 2.25, and H to O within 1.3. Against PySCF's r²SCAN with all electrons in 11 small molecules, the gradients at In, Ga and Zn were on average 10 to 12% too small with the usual potentials, and 2 to 4% with semicore ones, which free the next s and p shells. With either they were about 4% too small at O, and 3% too large at H. In four cells of amorphous InGaZnO₄, semicore potentials raised In's by 10%, Ga's by 9% and Zn's by 4%. No value here is corrected for that. In five defects' cells with the usual potentials, a cutoff of 600 eV or four k-points moved an element's in r²SCAN by under 1% on average. No larger cell was tried, and no second code has repeated a film. Against seven measured couplings of Zn, Ga and O in crystalline oxides and hydroxides, r²SCAN's median miss was 20%, which misses our bar of 15%, LAK's 20% and HSE06's 18%. r²SCAN's were 20 to 26% too small at three Ga, 43% at the one Zn, and up to 17% too large at three O. With semicore potentials, which we tried afterwards, its median miss was 18%. We found none at In or H, or in a film."], "members": [{"member": "cell 1, site 110, Ga 10 (4 O)", "r²SCAN": 15.5, "LAK": 15.5, "HSE06": 16.1}, {"member": "cell 1, site 138, Ga 18 (5 O)", "r²SCAN": 20.7, "LAK": 21.3, "HSE06": 21.5}, {"member": "cell 2, site 102, Ga 23 (4 O)", "r²SCAN": 12.8, "LAK": 13.0, "HSE06": 13.5}, {"member": "cell 2, site 115, Ga 17 (4 O)", "r²SCAN": 4.7, "LAK": 4.7, "HSE06": 4.9}, {"member": "cell 2, site 98, Ga 35 (4 O)", "note": "Its form leaves a lasting rearrangement of the film.", "r²SCAN": 24.7, "LAK": 25.2, "HSE06": 25.9}, {"member": "cell 3, site 128, Ga 33 (4 O)", "LAK": 28.4, "HSE06": 29.0}, {"member": "cell 4, site 106, Ga 0 (5 O)", "note": "Its form leaves a lasting rearrangement of the film.", "r²SCAN": 12.5, "LAK": 12.5, "HSE06": 13.3}, {"member": "cell 4, site 72, Ga 32 (4 O)", "note": "Its form leaves a lasting rearrangement of the film.", "r²SCAN": 13.4, "LAK": 13.6, "HSE06": 14.1}, {"member": "cell 5, site 79, Ga 32 (5 O)", "r²SCAN": 25.7, "LAK": 26.2, "HSE06": 26.6}, {"member": "cell 6, site 107, Ga 35 (4 O)", "r²SCAN": 9.5, "LAK": 9.5, "HSE06": 10.2}, {"member": "cell 6, site 135, Ga 24 (4 O)", "r²SCAN": 4.8, "LAK": 4.7, "HSE06": 5.0}, {"member": "cell 6, site 87, Ga 10 (4 O)", "note": "Its form leaves a lasting rearrangement of the film.", "r²SCAN": 8.2, "LAK": 8.2, "HSE06": 8.6}, {"member": "cell 7, site 116, Ga 18 (4 O)", "note": "Its form leaves a lasting rearrangement of the film.", "r²SCAN": 14.4, "LAK": 14.4, "HSE06": 15.0}, {"member": "cell 7, site 82, Ga 26 (4 O)", "note": "Its form leaves a lasting rearrangement of the film.", "r²SCAN": 15.0, "LAK": 15.1, "HSE06": 15.5}, {"member": "cell 7, site 87, Ga 15 (4 O)", "r²SCAN": 22.4, "LAK": 22.5, "HSE06": 23.4}, {"member": "cell 8, site 138, Ga 21 (4 O)", "note": "Its form leaves a lasting rearrangement of the film.", "r²SCAN": 20.4, "LAK": 20.4, "HSE06": 21.4}, {"member": "cell 8, site 152, Ga 7 (4 O)", "r²SCAN": 16.1, "LAK": 16.1, "HSE06": 16.9}, {"r²SCAN": 19.9, "LAK": 20.4, "HSE06": 20.5}]}, {"quantity": "the size of ²H's C_Q at a hydroxyl's H at charge +1, in MHz", "methods_and_checks": ["Plane-wave PAW DFT in VASP 6.6.1, with the potentials In_d, Ga_d_GW, Zn, O and H, at 450 eV, in a periodic amorphous cell of about 72 metal atoms, made self-consistent at the one k-point (¼, ¼, ¼). Each run begins with a rough one in PBEsol, which in a charged cell gives a BRMIX warning, as it starts from neutral atoms. Every run is a single point at a structure that r²SCAN relaxed in our DFT code, in a cell that a learned potential had quenched. A defect's structure is a minimum from a search about one site. It needn't be the lowest there, nor its charge the stable one. The cell has one defect for about 100 O, and a uniform background cancels any charge. Its O are matched to the perfect film's by the least movement, which also names any vacant site, and a distance from the defect is from the nearest of that site and its H. r²SCAN and LAK are meta-GGAs, and HSE06 is a screened hybrid. A quadrupole coupling, as NMR sees it, is C_Q = eQV_zz/h, where V_zz is the largest principal value in size of the electric field gradient at the nucleus, with the atoms at rest and no spin. η is that tensor's asymmetry, from 0 to 1, and near 1 the sign of C_Q means little. Q is 2.85783 for ²H, −25.58 for ¹⁷O, 772 for ¹¹⁵In, 107 for ⁷¹Ga and 122 for ⁶⁷Zn, in mb (Pyykkö, Mol. Phys. 116, 1328, 2018), the last good to 8%. The cores are frozen, so their polarisation is left out. The atoms described are any H, any hydroxyl's O, the nearest metal to any H on metal and, where electrons are trapped, the nearby metal or pair of metals whose spheres gain most s electrons in r²SCAN. Beside an H, those must also match the metals that hold the electrons in our DFT code. If that leaves no O or no metal, the most changed one is added, which is that within 4 Å whose 1s level the defect moves most, up or down. In, Ga and Zn count as bonded to O within 2.65, 2.35 and 2.5 Å, and to H within 2.45, 2.2 and 2.25, and H to O within 1.3. Against PySCF's r²SCAN with all electrons in 11 small molecules, the gradients at In, Ga and Zn were on average 10 to 12% too small with the usual potentials, and 2 to 4% with semicore ones, which free the next s and p shells. With either they were about 4% too small at O, and 3% too large at H. In four cells of amorphous InGaZnO₄, semicore potentials raised In's by 10%, Ga's by 9% and Zn's by 4%. No value here is corrected for that. In five defects' cells with the usual potentials, a cutoff of 600 eV or four k-points moved an element's in r²SCAN by under 1% on average. No larger cell was tried, and no second code has repeated a film. Against seven measured couplings of Zn, Ga and O in crystalline oxides and hydroxides, r²SCAN's median miss was 20%, which misses our bar of 15%, LAK's 20% and HSE06's 18%. r²SCAN's were 20 to 26% too small at three Ga, 43% at the one Zn, and up to 17% too large at three O. With semicore potentials, which we tried afterwards, its median miss was 18%. We found none at In or H, or in a film."], "members": [{"r²SCAN": 0.137, "LAK": 0.133, "HSE06": 0.136}, {"note": "Its form leaves a lasting rearrangement of the film.", "r²SCAN": 0.219, "LAK": 0.218, "HSE06": 0.22}, {"r²SCAN": 0.278, "LAK": 0.278, "HSE06": 0.279}, {"r²SCAN": 0.287, "LAK": 0.287, "HSE06": 0.289}, {"r²SCAN": 0.191, "LAK": 0.188, "HSE06": 0.192}, {"r²SCAN": 0.122, "LAK": 0.116, "HSE06": 0.121}, {"note": "Its form leaves a lasting rearrangement of the film.", "r²SCAN": 0.258, "LAK": 0.257, "HSE06": 0.259}, {"r²SCAN": 0.265, "LAK": 0.263}, {"r²SCAN": 0.247, "LAK": 0.246, "HSE06": 0.248}, {"note": "Its form lies over another that a wider search found at its site.", "r²SCAN": 0.227, "LAK": 0.225, "HSE06": 0.228}, {"r²SCAN": 0.204, "LAK": 0.201, "HSE06": 0.205}, {"note": "Its form leaves a lasting rearrangement of the film.", "r²SCAN": 0.241, "LAK": 0.24, "HSE06": 0.242}, {"note": "Its form lies over another that a wider search found at its site.", "LAK": 0.266}, {"r²SCAN": 0.294, "LAK": 0.295, "HSE06": 0.296}, {"note": "Its form leaves a lasting rearrangement of the film.", "r²SCAN": 0.232, "LAK": 0.231, "HSE06": 0.233}, {"note": "Its form leaves a lasting rearrangement of the film.", "r²SCAN": 0.271, "LAK": 0.271, "HSE06": 0.272}, {"note": "Its form leaves a lasting rearrangement of the film.", "r²SCAN": 0.301, "LAK": 0.302, "HSE06": 0.302}, {"note": "Its form leaves a lasting rearrangement of the film.", "r²SCAN": 0.21, "LAK": 0.208, "HSE06": 0.21}, {"r²SCAN": 0.258, "LAK": 0.257, "HSE06": 0.26}, {"r²SCAN": 0.167, "LAK": 0.164, "HSE06": 0.168}, {"r²SCAN": 0.277, "LAK": 0.277, "HSE06": 0.278}, {"r²SCAN": 0.286, "LAK": 0.286, "HSE06": 0.288}, {"note": "Its form leaves a lasting rearrangement of the film.", "r²SCAN": 0.162, "LAK": 0.158, "HSE06": 0.161}, {"note": "Its form leaves a lasting rearrangement of the film.", "r²SCAN": 0.242, "LAK": 0.241, "HSE06": 0.243}, {"note": "Its form leaves a lasting rearrangement of the film.", "r²SCAN": 0.223, "LAK": 0.222, "HSE06": 0.224}, {"r²SCAN": 0.235, "LAK": 0.234, "HSE06": 0.236}, {"note": "Its form leaves a lasting rearrangement of the film.", "r²SCAN": 0.227, "LAK": 0.226, "HSE06": 0.228}, {"r²SCAN": 0.305, "LAK": 0.306, "HSE06": 0.306}, {"note": "Its form leaves a lasting rearrangement of the film.", "r²SCAN": 0.251, "LAK": 0.251, "HSE06": 0.252}, {"r²SCAN": 0.188, "LAK": 0.187, "HSE06": 0.188}, {"r²SCAN": 0.194, "LAK": 0.192, "HSE06": 0.194}, {"r²SCAN": 0.149, "LAK": 0.144, "HSE06": 0.149}]}, {"quantity": "the size of ²H's C_Q at a hydroxyl's H at charge −1 (with two electrons trapped on metals), in MHz", "methods_and_checks": ["Plane-wave PAW DFT in VASP 6.6.1, with the potentials In_d, Ga_d_GW, Zn, O and H, at 450 eV, in a periodic amorphous cell of about 72 metal atoms, made self-consistent at the one k-point (¼, ¼, ¼). Each run begins with a rough one in PBEsol, which in a charged cell gives a BRMIX warning, as it starts from neutral atoms. Every run is a single point at a structure that r²SCAN relaxed in our DFT code, in a cell that a learned potential had quenched. A defect's structure is a minimum from a search about one site. It needn't be the lowest there, nor its charge the stable one. The cell has one defect for about 100 O, and a uniform background cancels any charge. Its O are matched to the perfect film's by the least movement, which also names any vacant site, and a distance from the defect is from the nearest of that site and its H. r²SCAN and LAK are meta-GGAs, and HSE06 is a screened hybrid. A quadrupole coupling, as NMR sees it, is C_Q = eQV_zz/h, where V_zz is the largest principal value in size of the electric field gradient at the nucleus, with the atoms at rest and no spin. η is that tensor's asymmetry, from 0 to 1, and near 1 the sign of C_Q means little. Q is 2.85783 for ²H, −25.58 for ¹⁷O, 772 for ¹¹⁵In, 107 for ⁷¹Ga and 122 for ⁶⁷Zn, in mb (Pyykkö, Mol. Phys. 116, 1328, 2018), the last good to 8%. The cores are frozen, so their polarisation is left out. The atoms described are any H, any hydroxyl's O, the nearest metal to any H on metal and, where electrons are trapped, the nearby metal or pair of metals whose spheres gain most s electrons in r²SCAN. Beside an H, those must also match the metals that hold the electrons in our DFT code. If that leaves no O or no metal, the most changed one is added, which is that within 4 Å whose 1s level the defect moves most, up or down. In, Ga and Zn count as bonded to O within 2.65, 2.35 and 2.5 Å, and to H within 2.45, 2.2 and 2.25, and H to O within 1.3. Against PySCF's r²SCAN with all electrons in 11 small molecules, the gradients at In, Ga and Zn were on average 10 to 12% too small with the usual potentials, and 2 to 4% with semicore ones, which free the next s and p shells. With either they were about 4% too small at O, and 3% too large at H. In four cells of amorphous InGaZnO₄, semicore potentials raised In's by 10%, Ga's by 9% and Zn's by 4%. No value here is corrected for that. In five defects' cells with the usual potentials, a cutoff of 600 eV or four k-points moved an element's in r²SCAN by under 1% on average. No larger cell was tried, and no second code has repeated a film. Against seven measured couplings of Zn, Ga and O in crystalline oxides and hydroxides, r²SCAN's median miss was 20%, which misses our bar of 15%, LAK's 20% and HSE06's 18%. r²SCAN's were 20 to 26% too small at three Ga, 43% at the one Zn, and up to 17% too large at three O. With semicore potentials, which we tried afterwards, its median miss was 18%. We found none at In or H, or in a film."], "members": [{"note": "Its form leaves a lasting rearrangement of the film. Its form is of a sort that in HSE06 is almost never as stable as charge +1, except in Ga-rich films with no In.", "r²SCAN": 0.176, "LAK": 0.172, "HSE06": 0.177}, {"note": "Its form lies over another that a wider search found at its site. Its form is of a sort that in HSE06 is almost never as stable as charge +1, except in Ga-rich films with no In.", "r²SCAN": 0.248, "LAK": 0.247, "HSE06": 0.249}, {"note": "Its form is shallow in r²SCAN, and may ionise in a larger cell. Its form leaves a lasting rearrangement of the film. Its form is of a sort that in HSE06 is almost never as stable as charge +1, except in Ga-rich films with no In.", "r²SCAN": 0.199, "LAK": 0.196, "HSE06": 0.2}, {"note": "Its form leaves a lasting rearrangement of the film. Its form is of a sort that in HSE06 is almost never as stable as charge +1, except in Ga-rich films with no In.", "r²SCAN": 0.221, "LAK": 0.22, "HSE06": 0.222}, {"note": "Its form leaves a lasting rearrangement of the film. Its form is of a sort that in HSE06 is almost never as stable as charge +1, except in Ga-rich films with no In.", "r²SCAN": 0.259, "LAK": 0.258, "HSE06": 0.261}, {"note": "Its form is shallow in r²SCAN, and may ionise in a larger cell. Its form leaves a lasting rearrangement of the film. Its form lies over another that a wider search found at its site. Its form is of a sort that in HSE06 is almost never as stable as charge +1, except in Ga-rich films with no In.", "r²SCAN": 0.266, "LAK": 0.266}, {"note": "Its form leaves a lasting rearrangement of the film. Its form is of a sort that in HSE06 is almost never as stable as charge +1, except in Ga-rich films with no In.", "r²SCAN": 0.252, "LAK": 0.251, "HSE06": 0.254}, {"note": "Its form leaves a lasting rearrangement of the film. Its form is of a sort that in HSE06 is almost never as stable as charge +1, except in Ga-rich films with no In.", "r²SCAN": 0.285, "LAK": 0.285, "HSE06": 0.287}, {"note": "Its form leaves a lasting rearrangement of the film. Its form is of a sort that in HSE06 is almost never as stable as charge +1, except in Ga-rich films with no In.", "r²SCAN": 0.231, "LAK": 0.229, "HSE06": 0.232}, {"note": "Its form leaves a lasting rearrangement of the film. Its form is of a sort that in HSE06 is almost never as stable as charge +1, except in Ga-rich films with no In.", "r²SCAN": 0.286, "LAK": 0.286, "HSE06": 0.288}, {"note": "Its form is of a sort that in HSE06 is almost never as stable as charge +1, except in Ga-rich films with no In.", "r²SCAN": 0.313, "LAK": 0.315, "HSE06": 0.315}, {"note": "Its form leaves a lasting rearrangement of the film. Its form is of a sort that in HSE06 is almost never as stable as charge +1, except in Ga-rich films with no In.", "r²SCAN": 0.138, "LAK": 0.133, "HSE06": 0.137}, {"note": "Its form lies over another that a wider search found at its site. Its form is of a sort that in HSE06 is almost never as stable as charge +1, except in Ga-rich films with no In.", "r²SCAN": 0.202, "LAK": 0.2, "HSE06": 0.203}, {"note": "Its form leaves a lasting rearrangement of the film. Its form is of a sort that in HSE06 is almost never as stable as charge +1, except in Ga-rich films with no In.", "r²SCAN": 0.238, "LAK": 0.237, "HSE06": 0.239}, {"note": "Its form leaves a lasting rearrangement of the film. Its form is of a sort that in HSE06 is almost never as stable as charge +1, except in Ga-rich films with no In.", "r²SCAN": 0.231, "LAK": 0.23, "HSE06": 0.232}, {"note": "Its form leaves a lasting rearrangement of the film. Its form lies over another that a wider search found at its site. Its form is of a sort that in HSE06 is almost never as stable as charge +1, except in Ga-rich films with no In.", "r²SCAN": 0.278, "LAK": 0.278, "HSE06": 0.279}, {"note": "Its form is of a sort that in HSE06 is almost never as stable as charge +1, except in Ga-rich films with no In.", "r²SCAN": 0.161, "LAK": 0.157, "HSE06": 0.161}, {"note": "Its form leaves a lasting rearrangement of the film. Its form is of a sort that in HSE06 is almost never as stable as charge +1, except in Ga-rich films with no In.", "r²SCAN": 0.174, "LAK": 0.171, "HSE06": 0.174}, {"note": "Its form leaves a lasting rearrangement of the film. Its form is of a sort that in HSE06 is almost never as stable as charge +1, except in Ga-rich films with no In.", "r²SCAN": 0.219, "LAK": 0.217, "HSE06": 0.22}, {"note": "Its form is of a sort that in HSE06 is almost never as stable as charge +1, except in Ga-rich films with no In.", "r²SCAN": 0.196, "LAK": 0.193, "HSE06": 0.196}, {"note": "Its form is of a sort that in HSE06 is almost never as stable as charge +1, except in Ga-rich films with no In.", "r²SCAN": 0.109, "LAK": 0.103, "HSE06": 0.107}, {"note": "Its form leaves a lasting rearrangement of the film. Its form lies over another that a wider search found at its site. Its form is of a sort that in HSE06 is almost never as stable as charge +1, except in Ga-rich films with no In.", "r²SCAN": 0.297, "LAK": 0.297, "HSE06": 0.299}, {"note": "Its form leaves a lasting rearrangement of the film. Its form is of a sort that in HSE06 is almost never as stable as charge +1, except in Ga-rich films with no In.", "r²SCAN": 0.29, "LAK": 0.29, "HSE06": 0.291}, {"note": "Its form is of a sort that in HSE06 is almost never as stable as charge +1, except in Ga-rich films with no In.", "r²SCAN": 0.23, "LAK": 0.229, "HSE06": 0.231}, {"note": "Its form leaves a lasting rearrangement of the film. Its form is of a sort that in HSE06 is almost never as stable as charge +1, except in Ga-rich films with no In.", "r²SCAN": 0.269, "HSE06": 0.271}, {"note": "Its form is of a sort that in HSE06 is almost never as stable as charge +1, except in Ga-rich films with no In.", "r²SCAN": 0.293, "LAK": 0.294, "HSE06": 0.294}, {"note": "Its form is of a sort that in HSE06 is almost never as stable as charge +1, except in Ga-rich films with no In.", "r²SCAN": 0.229, "LAK": 0.227, "HSE06": 0.23}, {"note": "Its form is of a sort that in HSE06 is almost never as stable as charge +1, except in Ga-rich films with no In.", "HSE06": 0.27}, {"note": "Its form leaves a lasting rearrangement of the film. Its form is of a sort that in HSE06 is almost never as stable as charge +1, except in Ga-rich films with no In.", "r²SCAN": 0.277, "LAK": 0.277, "HSE06": 0.278}, {"note": "Its form is of a sort that in HSE06 is almost never as stable as charge +1, except in Ga-rich films with no In.", "r²SCAN": 0.209, "LAK": 0.207, "HSE06": 0.21}, {"note": "Its form leaves a lasting rearrangement of the film. Its form is of a sort that in HSE06 is almost never as stable as charge +1, except in Ga-rich films with no In.", "r²SCAN": 0.141, "LAK": 0.138, "HSE06": 0.14}, {"note": "Its form lies over another that a wider search found at its site. Its form is of a sort that in HSE06 is almost never as stable as charge +1, except in Ga-rich films with no In."}, {"note": "Its form leaves a lasting rearrangement of the film. Its form is of a sort that in HSE06 is almost never as stable as charge +1, except in Ga-rich films with no In.", "r²SCAN": 0.248, "LAK": 0.247, "HSE06": 0.249}]}, {"quantity": "the size of ²H's C_Q at an H on metal at charge −1, in MHz", "methods_and_checks": ["Plane-wave PAW DFT in VASP 6.6.1, with the potentials In_d, Ga_d_GW, Zn, O and H, at 450 eV, in a periodic amorphous cell of about 72 metal atoms, made self-consistent at the one k-point (¼, ¼, ¼). Each run begins with a rough one in PBEsol, which in a charged cell gives a BRMIX warning, as it starts from neutral atoms. Every run is a single point at a structure that r²SCAN relaxed in our DFT code, in a cell that a learned potential had quenched. A defect's structure is a minimum from a search about one site. It needn't be the lowest there, nor its charge the stable one. The cell has one defect for about 100 O, and a uniform background cancels any charge. Its O are matched to the perfect film's by the least movement, which also names any vacant site, and a distance from the defect is from the nearest of that site and its H. r²SCAN and LAK are meta-GGAs, and HSE06 is a screened hybrid. A quadrupole coupling, as NMR sees it, is C_Q = eQV_zz/h, where V_zz is the largest principal value in size of the electric field gradient at the nucleus, with the atoms at rest and no spin. η is that tensor's asymmetry, from 0 to 1, and near 1 the sign of C_Q means little. Q is 2.85783 for ²H, −25.58 for ¹⁷O, 772 for ¹¹⁵In, 107 for ⁷¹Ga and 122 for ⁶⁷Zn, in mb (Pyykkö, Mol. Phys. 116, 1328, 2018), the last good to 8%. The cores are frozen, so their polarisation is left out. The atoms described are any H, any hydroxyl's O, the nearest metal to any H on metal and, where electrons are trapped, the nearby metal or pair of metals whose spheres gain most s electrons in r²SCAN. Beside an H, those must also match the metals that hold the electrons in our DFT code. If that leaves no O or no metal, the most changed one is added, which is that within 4 Å whose 1s level the defect moves most, up or down. In, Ga and Zn count as bonded to O within 2.65, 2.35 and 2.5 Å, and to H within 2.45, 2.2 and 2.25, and H to O within 1.3. Against PySCF's r²SCAN with all electrons in 11 small molecules, the gradients at In, Ga and Zn were on average 10 to 12% too small with the usual potentials, and 2 to 4% with semicore ones, which free the next s and p shells. With either they were about 4% too small at O, and 3% too large at H. In four cells of amorphous InGaZnO₄, semicore potentials raised In's by 10%, Ga's by 9% and Zn's by 4%. No value here is corrected for that. In five defects' cells with the usual potentials, a cutoff of 600 eV or four k-points moved an element's in r²SCAN by under 1% on average. No larger cell was tried, and no second code has repeated a film. Against seven measured couplings of Zn, Ga and O in crystalline oxides and hydroxides, r²SCAN's median miss was 20%, which misses our bar of 15%, LAK's 20% and HSE06's 18%. r²SCAN's were 20 to 26% too small at three Ga, 43% at the one Zn, and up to 17% too large at three O. With semicore potentials, which we tried afterwards, its median miss was 18%. We found none at In or H, or in a film."], "members": [{"note": "Its form leaves a lasting rearrangement of the film. Its form is of a sort that usually isn't the lowest at this charge.", "r²SCAN": 0.034, "LAK": 0.035, "HSE06": 0.036}, {"note": "Its form is of a sort that usually isn't the lowest at this charge.", "r²SCAN": 0.04, "LAK": 0.041, "HSE06": 0.042}, {"note": "Its form is of a sort that usually isn't the lowest at this charge.", "r²SCAN": 0.063, "LAK": 0.065, "HSE06": 0.064}, {"note": "Its form is of a sort that usually isn't the lowest at this charge.", "r²SCAN": 0.046, "LAK": 0.047, "HSE06": 0.048}, {"note": "Its form is of a sort that usually isn't the lowest at this charge.", "r²SCAN": 0.066, "LAK": 0.068, "HSE06": 0.067}, {"note": "Its form is of a sort that usually isn't the lowest at this charge.", "r²SCAN": 0.06, "LAK": 0.062, "HSE06": 0.062}, {"note": "Its form is of a sort that usually isn't the lowest at this charge.", "r²SCAN": 0.071, "LAK": 0.074, "HSE06": 0.071}, {"note": "Its form is of a sort that usually isn't the lowest at this charge.", "r²SCAN": 0.079, "LAK": 0.083, "HSE06": 0.08}, {"note": "Its form is of a sort that usually isn't the lowest at this charge.", "r²SCAN": 0.064, "LAK": 0.065, "HSE06": 0.066}, {"note": "Its form is of a sort that usually isn't the lowest at this charge.", "r²SCAN": 0.073, "LAK": 0.075, "HSE06": 0.074}, {"note": "Its form is of a sort that usually isn't the lowest at this charge.", "r²SCAN": 0.042, "LAK": 0.043, "HSE06": 0.044}, {"note": "Its form leaves a lasting rearrangement of the film. Its form is of a sort that usually isn't the lowest at this charge.", "r²SCAN": 0.035, "LAK": 0.036, "HSE06": 0.038}, {"note": "Its form is of a sort that usually isn't the lowest at this charge.", "r²SCAN": 0.057, "LAK": 0.059, "HSE06": 0.058}, {"note": "Its form leaves a lasting rearrangement of the film. Its form is of a sort that usually isn't the lowest at this charge.", "r²SCAN": 0.078, "LAK": 0.081, "HSE06": 0.079}, {"note": "Its form leaves a lasting rearrangement of the film. Its form is of a sort that usually isn't the lowest at this charge.", "r²SCAN": 0.072, "LAK": 0.075, "HSE06": 0.074}, {"note": "Its form leaves a lasting rearrangement of the film. Its form is of a sort that usually isn't the lowest at this charge.", "r²SCAN": 0.06, "LAK": 0.061, "HSE06": 0.061}, {"note": "Its form leaves a lasting rearrangement of the film. Its form is of a sort that usually isn't the lowest at this charge.", "r²SCAN": 0.091, "LAK": 0.093, "HSE06": 0.094}, {"note": "Its form is of a sort that usually isn't the lowest at this charge.", "r²SCAN": 0.058, "LAK": 0.06, "HSE06": 0.061}, {"note": "Its form leaves a lasting rearrangement of the film. Its form is of a sort that usually isn't the lowest at this charge.", "r²SCAN": 0.087, "LAK": 0.089, "HSE06": 0.09}, {"note": "Its form is of a sort that usually isn't the lowest at this charge. Its form relaxes to another structure in HSE06.", "r²SCAN": 0.036, "LAK": 0.036, "HSE06": 0.037}, {"note": "Its form is of a sort that usually isn't the lowest at this charge.", "r²SCAN": 0.044, "LAK": 0.045, "HSE06": 0.046}, {"note": "Its form lies over another that a wider search found at its site. Its form is of a sort that usually isn't the lowest at this charge.", "r²SCAN": 0.073, "LAK": 0.076, "HSE06": 0.074}, {"note": "Its form is of a sort that usually isn't the lowest at this charge.", "r²SCAN": 0.069, "LAK": 0.072, "HSE06": 0.071}, {"note": "Its form is of a sort that usually isn't the lowest at this charge.", "r²SCAN": 0.057, "LAK": 0.059, "HSE06": 0.058}, {"note": "Its form is of a sort that usually isn't the lowest at this charge.", "r²SCAN": 0.066, "LAK": 0.068, "HSE06": 0.069}, {"note": "Its form is of a sort that usually isn't the lowest at this charge.", "r²SCAN": 0.082, "LAK": 0.085, "HSE06": 0.083}, {"note": "Its form is of a sort that usually isn't the lowest at this charge.", "r²SCAN": 0.046, "LAK": 0.047, "HSE06": 0.047}, {"note": "Its form is of a sort that usually isn't the lowest at this charge.", "r²SCAN": 0.081, "LAK": 0.083, "HSE06": 0.084}, {"note": "Its form leaves a lasting rearrangement of the film. Its form is of a sort that usually isn't the lowest at this charge.", "r²SCAN": 0.093, "LAK": 0.096, "HSE06": 0.095}, {"note": "Its form is of a sort that usually isn't the lowest at this charge.", "r²SCAN": 0.048, "LAK": 0.05, "HSE06": 0.048}, {"note": "Its form is of a sort that usually isn't the lowest at this charge.", "r²SCAN": 0.062, "LAK": 0.064, "HSE06": 0.063}, {"note": "Its form lies over another that a wider search found at its site. Its form is of a sort that usually isn't the lowest at this charge.", "r²SCAN": 0.086, "LAK": 0.089, "HSE06": 0.086}, {"note": "Its form leaves a lasting rearrangement of the film. Its form is of a sort that usually isn't the lowest at this charge.", "r²SCAN": 0.087, "LAK": 0.091, "HSE06": 0.088}, {"note": "Its form is of a sort that usually isn't the lowest at this charge.", "r²SCAN": 0.054, "LAK": 0.056, "HSE06": 0.056}], "agreement": {"margin": 0.002, "all methods": {"on_each_member's_sign": {"agree": 34, "disagree": 0}, "on_each_pair's_order": {"agree": 510, "disagree": 0, "too_close_to_tell": 51}}, "LAK against r²SCAN": {"on_each_member's_sign": {"agree": 34, "disagree": 0}, "on_each_pair's_order": {"agree": 518, "disagree": 0, "too_close_to_tell": 43}, "mean_difference": 0.00203, "mean_absolute_difference_as_percent_of_the_mean_size": 3.2, "mean_absolute_difference_in_changes_between_members_as_percent_of_their_mean_size": 5.2}, "HSE06 against r²SCAN": {"on_each_member's_sign": {"agree": 34, "disagree": 0}, "on_each_pair's_order": {"agree": 515, "disagree": 0, "too_close_to_tell": 46}, "mean_difference": 0.00159, "mean_absolute_difference_as_percent_of_the_mean_size": 2.5, "mean_absolute_difference_in_changes_between_members_as_percent_of_their_mean_size": 4.9}}}, {"quantity": "the size of ¹⁷O's C_Q at a hydroxyl's O at charge +1, in MHz", "methods_and_checks": ["Plane-wave PAW DFT in VASP 6.6.1, with the potentials In_d, Ga_d_GW, Zn, O and H, at 450 eV, in a periodic amorphous cell of about 72 metal atoms, made self-consistent at the one k-point (¼, ¼, ¼). Each run begins with a rough one in PBEsol, which in a charged cell gives a BRMIX warning, as it starts from neutral atoms. Every run is a single point at a structure that r²SCAN relaxed in our DFT code, in a cell that a learned potential had quenched. A defect's structure is a minimum from a search about one site. It needn't be the lowest there, nor its charge the stable one. The cell has one defect for about 100 O, and a uniform background cancels any charge. Its O are matched to the perfect film's by the least movement, which also names any vacant site, and a distance from the defect is from the nearest of that site and its H. r²SCAN and LAK are meta-GGAs, and HSE06 is a screened hybrid. A quadrupole coupling, as NMR sees it, is C_Q = eQV_zz/h, where V_zz is the largest principal value in size of the electric field gradient at the nucleus, with the atoms at rest and no spin. η is that tensor's asymmetry, from 0 to 1, and near 1 the sign of C_Q means little. Q is 2.85783 for ²H, −25.58 for ¹⁷O, 772 for ¹¹⁵In, 107 for ⁷¹Ga and 122 for ⁶⁷Zn, in mb (Pyykkö, Mol. Phys. 116, 1328, 2018), the last good to 8%. The cores are frozen, so their polarisation is left out. The atoms described are any H, any hydroxyl's O, the nearest metal to any H on metal and, where electrons are trapped, the nearby metal or pair of metals whose spheres gain most s electrons in r²SCAN. Beside an H, those must also match the metals that hold the electrons in our DFT code. If that leaves no O or no metal, the most changed one is added, which is that within 4 Å whose 1s level the defect moves most, up or down. In, Ga and Zn count as bonded to O within 2.65, 2.35 and 2.5 Å, and to H within 2.45, 2.2 and 2.25, and H to O within 1.3. Against PySCF's r²SCAN with all electrons in 11 small molecules, the gradients at In, Ga and Zn were on average 10 to 12% too small with the usual potentials, and 2 to 4% with semicore ones, which free the next s and p shells. With either they were about 4% too small at O, and 3% too large at H. In four cells of amorphous InGaZnO₄, semicore potentials raised In's by 10%, Ga's by 9% and Zn's by 4%. No value here is corrected for that. In five defects' cells with the usual potentials, a cutoff of 600 eV or four k-points moved an element's in r²SCAN by under 1% on average. No larger cell was tried, and no second code has repeated a film. Against seven measured couplings of Zn, Ga and O in crystalline oxides and hydroxides, r²SCAN's median miss was 20%, which misses our bar of 15%, LAK's 20% and HSE06's 18%. r²SCAN's were 20 to 26% too small at three Ga, 43% at the one Zn, and up to 17% too large at three O. With semicore potentials, which we tried afterwards, its median miss was 18%. We found none at In or H, or in a film."], "members": [{"member": "cell 1, site 110, O 73 (Ga2)", "r²SCAN": 6.49, "LAK": 6.26, "HSE06": 6.65}, {"member": "cell 1, site 118, O 116 (GaZn2)", "note": "Its form leaves a lasting rearrangement of the film.", "r²SCAN": 5.29, "LAK": 5.53, "HSE06": 5.36}, {"member": "cell 1, site 138, O 117 (Ga2)", "r²SCAN": 7.25, "LAK": 7.04, "HSE06": 7.39}, {"member": "cell 1, site 151, O 106 (Zn3)", "r²SCAN": 6.47, "LAK": 6.77, "HSE06": 6.5}, {"member": "cell 2, site 102, O 127 (GaZn2)", "r²SCAN": 4.98, "LAK": 4.99, "HSE06": 5.06}, {"member": "cell 2, site 115, O 153 (GaZn)", "r²SCAN": 4.23, "LAK": 4.23, "HSE06": 4.31}, {"member": "cell 2, site 98, O 98 (GaZn2)", "note": "Its form leaves a lasting rearrangement of the film.", "r²SCAN": 5.29, "LAK": 5.67, "HSE06": 5.32}, {"member": "cell 3, site 128, O 124 (GaZn)", "r²SCAN": 5.57, "LAK": 5.88, "HSE06": 5.61}, {"member": "cell 3, site 78, O 156 (Zn3)", "r²SCAN": 4.75, "LAK": 5.01, "HSE06": 4.83}, {"member": "cell 3, site 80, O 158 (GaZn2)", "note": "Its form lies over another that a wider search found at its site.", "r²SCAN": 5.44, "LAK": 5.67, "HSE06": 5.51}, {"member": "cell 3, site 89, O 121 (GaZn)", "r²SCAN": 4.95, "LAK": 5.22, "HSE06": 5.01}, {"member": "cell 4, site 106, O 123 (GaZn2)", "note": "Its form leaves a lasting rearrangement of the film.", "r²SCAN": 5.11, "LAK": 5.34, "HSE06": 5.19}, {"member": "cell 4, site 148, O 115 (Zn3)", "note": "Its form lies over another that a wider search found at its site.", "LAK": 6.32, "HSE06": 6.06}, {"member": "cell 4, site 148, from a later search, O 115 (Zn3)", "r²SCAN": 5.97, "LAK": 6.24, "HSE06": 6.03}, {"member": "cell 4, site 72, O 149 (GaZn)", "note": "Its form leaves a lasting rearrangement of the film.", "r²SCAN": 6.16, "LAK": 6.24, "HSE06": 6.29}, {"member": "cell 4, site 82, O 160 (GaZn)", "note": "Its form leaves a lasting rearrangement of the film.", "r²SCAN": 7.36, "LAK": 7.01, "HSE06": 7.53}, {"member": "cell 5, site 101, O 121 (GaZn)", "note": "Its form leaves a lasting rearrangement of the film.", "r²SCAN": 7.09, "LAK": 6.9, "HSE06": 7.19}, {"member": "cell 5, site 148, O 108 (GaZn2)", "note": "Its form leaves a lasting rearrangement of the film.", "r²SCAN": 4.31, "LAK": 4.61, "HSE06": 4.37}, {"member": "cell 5, site 79, O 141 (GaZn2)", "r²SCAN": 5.67, "LAK": 5.99, "HSE06": 5.67}, {"member": "cell 5, site 85, O 146 (GaZn2)", "r²SCAN": 4.32, "LAK": 4.31, "HSE06": 4.44}, {"member": "cell 6, site 107, O 98 (GaZn)", "r²SCAN": 6.95, "LAK": 6.74, "HSE06": 7.1}, {"member": "cell 6, site 135, O 116 (GaZn)", "r²SCAN": 6.95, "LAK": 7.01, "HSE06": 6.98}, {"member": "cell 6, site 87, O 110 (Ga2)", "note": "Its form leaves a lasting rearrangement of the film.", "r²SCAN": 7.39, "LAK": 7.13, "HSE06": 7.56}, {"member": "cell 6, site 89, O 148 (Ga2)", "note": "Its form leaves a lasting rearrangement of the film.", "r²SCAN": 7.16, "LAK": 6.91, "HSE06": 7.35}, {"member": "cell 7, site 116, O 157 (GaZn)", "note": "Its form leaves a lasting rearrangement of the film.", "r²SCAN": 6.04, "HSE06": 6.23}, {"member": "cell 7, site 150, O 88 (GaZn)", "r²SCAN": 6.41, "LAK": 6.22, "HSE06": 6.58}, {"member": "cell 7, site 82, O 145 (GaZn)", "note": "Its form leaves a lasting rearrangement of the film.", "r²SCAN": 7.22, "LAK": 7.02, "HSE06": 7.37}, {"member": "cell 7, site 87, O 115 (GaZn)", "r²SCAN": 6.71, "LAK": 6.91, "HSE06": 6.74}, {"member": "cell 8, site 138, O 133 (Zn3)", "note": "Its form leaves a lasting rearrangement of the film.", "r²SCAN": 5.3, "LAK": 5.58, "HSE06": 5.37}, {"member": "cell 8, site 152, O 99 (Ga2)", "r²SCAN": 7.37, "LAK": 7.06, "HSE06": 7.57}, {"r²SCAN": 6.53, "LAK": 6.34, "HSE06": 6.71}, {"member": "cell 8, site 98, O 98 (GaZn2)", "r²SCAN": 2.72, "LAK": 3.17, "HSE06": 2.73}]}, {"quantity": "the size of ¹⁷O's C_Q at a hydroxyl's O at charge −1 (with two electrons trapped on metals), in MHz", "methods_and_checks": ["Plane-wave PAW DFT in VASP 6.6.1, with the potentials In_d, Ga_d_GW, Zn, O and H, at 450 eV, in a periodic amorphous cell of about 72 metal atoms, made self-consistent at the one k-point (¼, ¼, ¼). Each run begins with a rough one in PBEsol, which in a charged cell gives a BRMIX warning, as it starts from neutral atoms. Every run is a single point at a structure that r²SCAN relaxed in our DFT code, in a cell that a learned potential had quenched. A defect's structure is a minimum from a search about one site. It needn't be the lowest there, nor its charge the stable one. The cell has one defect for about 100 O, and a uniform background cancels any charge. Its O are matched to the perfect film's by the least movement, which also names any vacant site, and a distance from the defect is from the nearest of that site and its H. r²SCAN and LAK are meta-GGAs, and HSE06 is a screened hybrid. A quadrupole coupling, as NMR sees it, is C_Q = eQV_zz/h, where V_zz is the largest principal value in size of the electric field gradient at the nucleus, with the atoms at rest and no spin. η is that tensor's asymmetry, from 0 to 1, and near 1 the sign of C_Q means little. Q is 2.85783 for ²H, −25.58 for ¹⁷O, 772 for ¹¹⁵In, 107 for ⁷¹Ga and 122 for ⁶⁷Zn, in mb (Pyykkö, Mol. Phys. 116, 1328, 2018), the last good to 8%. The cores are frozen, so their polarisation is left out. The atoms described are any H, any hydroxyl's O, the nearest metal to any H on metal and, where electrons are trapped, the nearby metal or pair of metals whose spheres gain most s electrons in r²SCAN. Beside an H, those must also match the metals that hold the electrons in our DFT code. If that leaves no O or no metal, the most changed one is added, which is that within 4 Å whose 1s level the defect moves most, up or down. In, Ga and Zn count as bonded to O within 2.65, 2.35 and 2.5 Å, and to H within 2.45, 2.2 and 2.25, and H to O within 1.3. Against PySCF's r²SCAN with all electrons in 11 small molecules, the gradients at In, Ga and Zn were on average 10 to 12% too small with the usual potentials, and 2 to 4% with semicore ones, which free the next s and p shells. With either they were about 4% too small at O, and 3% too large at H. In four cells of amorphous InGaZnO₄, semicore potentials raised In's by 10%, Ga's by 9% and Zn's by 4%. No value here is corrected for that. In five defects' cells with the usual potentials, a cutoff of 600 eV or four k-points moved an element's in r²SCAN by under 1% on average. No larger cell was tried, and no second code has repeated a film. Against seven measured couplings of Zn, Ga and O in crystalline oxides and hydroxides, r²SCAN's median miss was 20%, which misses our bar of 15%, LAK's 20% and HSE06's 18%. r²SCAN's were 20 to 26% too small at three Ga, 43% at the one Zn, and up to 17% too large at three O. With semicore potentials, which we tried afterwards, its median miss was 18%. We found none at In or H, or in a film."], "members": [{"member": "cell 1, site 110, O 73 (GaZn)", "note": "Its form leaves a lasting rearrangement of the film. Its form is of a sort that in HSE06 is almost never as stable as charge +1, except in Ga-rich films with no In.", "r²SCAN": 4.49, "LAK": 4.43, "HSE06": 4.61}, {"member": "cell 1, site 118, O 116 (GaZn2)", "note": "Its form lies over another that a wider search found at its site. Its form is of a sort that in HSE06 is almost never as stable as charge +1, except in Ga-rich films with no In.", "r²SCAN": 6.71, "LAK": 6.97, "HSE06": 6.77}, {"member": "cell 1, site 138, O 87 (GaZn)", "note": "Its form is shallow in r²SCAN, and may ionise in a larger cell. Its form leaves a lasting rearrangement of the film. Its form is of a sort that in HSE06 is almost never as stable as charge +1, except in Ga-rich films with no In.", "r²SCAN": 6.8, "LAK": 6.6, "HSE06": 6.96}, {"member": "cell 1, site 151, O 119 (GaZn)", "note": "Its form leaves a lasting rearrangement of the film. Its form is of a sort that in HSE06 is almost never as stable as charge +1, except in Ga-rich films with no In.", "r²SCAN": 4.9, "LAK": 5.15, "HSE06": 4.96}, {"member": "cell 2, site 102, O 78 (GaZn)", "note": "Its form leaves a lasting rearrangement of the film. Its form is of a sort that in HSE06 is almost never as stable as charge +1, except in Ga-rich films with no In.", "r²SCAN": 6.61, "LAK": 6.65, "HSE06": 6.69}, {"member": "cell 2, site 115, O 150 (Zn3)", "note": "Its form is shallow in r²SCAN, and may ionise in a larger cell. Its form leaves a lasting rearrangement of the film. Its form lies over another that a wider search found at its site. Its form is of a sort that in HSE06 is almost never as stable as charge +1, except in Ga-rich films with no In.", "r²SCAN": 5.74, "LAK": 5.97}, {"member": "cell 2, site 155, O 114 (GaZn)", "note": "Its form leaves a lasting rearrangement of the film. Its form is of a sort that in HSE06 is almost never as stable as charge +1, except in Ga-rich films with no In.", "r²SCAN": 6.8, "LAK": 6.68, "HSE06": 6.94}, {"member": "cell 2, site 98, O 75 (GaZn)", "note": "Its form leaves a lasting rearrangement of the film. Its form is of a sort that in HSE06 is almost never as stable as charge +1, except in Ga-rich films with no In.", "r²SCAN": 7.0, "LAK": 6.83, "HSE06": 7.17}, {"member": "cell 3, site 128, O 124 (GaZn2)", "note": "Its form leaves a lasting rearrangement of the film. Its form is of a sort that in HSE06 is almost never as stable as charge +1, except in Ga-rich films with no In.", "r²SCAN": 5.08, "LAK": 5.12, "HSE06": 5.14}, {"member": "cell 3, site 78, O 115 (Zn2)", "note": "Its form leaves a lasting rearrangement of the film. Its form is of a sort that in HSE06 is almost never as stable as charge +1, except in Ga-rich films with no In.", "r²SCAN": 6.24, "LAK": 6.48, "HSE06": 6.31}, {"member": "cell 3, site 80, O 112 (GaZn)", "note": "Its form is of a sort that in HSE06 is almost never as stable as charge +1, except in Ga-rich films with no In.", "r²SCAN": 6.17, "LAK": 6.4, "HSE06": 6.24}, {"member": "cell 3, site 89, O 120 (Zn3)", "note": "Its form leaves a lasting rearrangement of the film. Its form is of a sort that in HSE06 is almost never as stable as charge +1, except in Ga-rich films with no In.", "r²SCAN": 2.77, "LAK": 3.08, "HSE06": 2.8}, {"member": "cell 4, site 106, O 118 (Zn3)", "note": "Its form lies over another that a wider search found at its site. Its form is of a sort that in HSE06 is almost never as stable as charge +1, except in Ga-rich films with no In.", "r²SCAN": 3.88, "LAK": 4.12, "HSE06": 3.94}, {"member": "cell 4, site 148, O 151 (Zn2)", "note": "Its form leaves a lasting rearrangement of the film. Its form is of a sort that in HSE06 is almost never as stable as charge +1, except in Ga-rich films with no In.", "r²SCAN": 4.65, "LAK": 4.93, "HSE06": 4.73}, {"member": "cell 4, site 72, O 146 (GaZn)", "note": "Its form leaves a lasting rearrangement of the film. Its form is of a sort that in HSE06 is almost never as stable as charge +1, except in Ga-rich films with no In.", "r²SCAN": 5.8, "LAK": 5.64, "HSE06": 5.98}, {"member": "cell 4, site 82, O 137 (Zn2)", "note": "Its form leaves a lasting rearrangement of the film. Its form lies over another that a wider search found at its site. Its form is of a sort that in HSE06 is almost never as stable as charge +1, except in Ga-rich films with no In.", "r²SCAN": 6.51, "LAK": 6.5, "HSE06": 6.57}, {"member": "cell 5, site 101, O 132 (GaZn2)", "note": "Its form is of a sort that in HSE06 is almost never as stable as charge +1, except in Ga-rich films with no In.", "r²SCAN": 3.71, "LAK": 3.99, "HSE06": 3.73}, {"member": "cell 5, site 148, O 133 (Zn3)", "note": "Its form leaves a lasting rearrangement of the film. Its form is of a sort that in HSE06 is almost never as stable as charge +1, except in Ga-rich films with no In.", "r²SCAN": 3.22, "LAK": 3.54, "HSE06": 3.27}, {"member": "cell 5, site 79, O 87 (Zn2)", "note": "Its form leaves a lasting rearrangement of the film. Its form is of a sort that in HSE06 is almost never as stable as charge +1, except in Ga-rich films with no In.", "r²SCAN": 6.77, "LAK": 6.66, "HSE06": 6.86}, {"member": "cell 5, site 85, O 128 (GaZn)", "note": "Its form is of a sort that in HSE06 is almost never as stable as charge +1, except in Ga-rich films with no In.", "r²SCAN": 6.38, "LAK": 6.08, "HSE06": 6.58}, {"note": "Its form is of a sort that in HSE06 is almost never as stable as charge +1, except in Ga-rich films with no In.", "r²SCAN": 3.7, "LAK": 3.69, "HSE06": 3.82}, {"member": "cell 6, site 135, O 116 (Ga2Zn)", "note": "Its form leaves a lasting rearrangement of the film. Its form lies over another that a wider search found at its site. Its form is of a sort that in HSE06 is almost never as stable as charge +1, except in Ga-rich films with no In.", "r²SCAN": 6.62, "LAK": 6.92, "HSE06": 6.63}, {"member": "cell 6, site 135, from a search of the whole cell, O 116 (GaZn)", "note": "Its form leaves a lasting rearrangement of the film. Its form is of a sort that in HSE06 is almost never as stable as charge +1, except in Ga-rich films with no In.", "r²SCAN": 7.11, "LAK": 7.34, "HSE06": 7.12}, {"member": "cell 6, site 87, O 153 (GaZn)", "note": "Its form is of a sort that in HSE06 is almost never as stable as charge +1, except in Ga-rich films with no In.", "r²SCAN": 6.62, "LAK": 6.51, "HSE06": 6.75}, {"member": "cell 6, site 89, O 104 (GaZn2)", "note": "Its form leaves a lasting rearrangement of the film. Its form is of a sort that in HSE06 is almost never as stable as charge +1, except in Ga-rich films with no In.", "LAK": 6.14, "HSE06": 5.91}, {"member": "cell 7, site 116, O 105 (Zn2)", "note": "Its form is of a sort that in HSE06 is almost never as stable as charge +1, except in Ga-rich films with no In.", "r²SCAN": 7.21, "LAK": 7.4, "HSE06": 7.28}, {"member": "cell 7, site 150, O 119 (GaZn)", "note": "Its form is of a sort that in HSE06 is almost never as stable as charge +1, except in Ga-rich films with no In.", "r²SCAN": 5.08, "LAK": 5.19, "HSE06": 5.23}, {"member": "cell 7, site 82, O 89 (Zn2)", "note": "Its form is of a sort that in HSE06 is almost never as stable as charge +1, except in Ga-rich films with no In.", "r²SCAN": 4.75, "LAK": 5.14, "HSE06": 4.8}, {"member": "cell 7, site 87, O 140 (GaZn2)", "note": "Its form leaves a lasting rearrangement of the film. Its form is of a sort that in HSE06 is almost never as stable as charge +1, except in Ga-rich films with no In.", "r²SCAN": 6.55, "LAK": 6.9, "HSE06": 6.53}, {"member": "cell 8, site 138, O 158 (Zn3)", "note": "Its form is of a sort that in HSE06 is almost never as stable as charge +1, except in Ga-rich films with no In.", "r²SCAN": 4.3, "LAK": 4.47, "HSE06": 4.42}, {"member": "cell 8, site 152, O 148 (GaZn2)", "note": "Its form leaves a lasting rearrangement of the film. Its form is of a sort that in HSE06 is almost never as stable as charge +1, except in Ga-rich films with no In.", "r²SCAN": 3.81, "LAK": 4.1, "HSE06": 3.83}, {"note": "Its form lies over another that a wider search found at its site. Its form is of a sort that in HSE06 is almost never as stable as charge +1, except in Ga-rich films with no In."}, {"member": "cell 8, site 98, O 88 (Zn3)", "note": "Its form leaves a lasting rearrangement of the film. Its form is of a sort that in HSE06 is almost never as stable as charge +1, except in Ga-rich films with no In.", "r²SCAN": 5.07, "LAK": 5.32, "HSE06": 5.17}]}, {"quantity": "the size of ¹⁷O's C_Q at the most changed O within 4 Å at charge −1, in MHz", "methods_and_checks": ["Plane-wave PAW DFT in VASP 6.6.1, with the potentials In_d, Ga_d_GW, Zn, O and H, at 450 eV, in a periodic amorphous cell of about 72 metal atoms, made self-consistent at the one k-point (¼, ¼, ¼). Each run begins with a rough one in PBEsol, which in a charged cell gives a BRMIX warning, as it starts from neutral atoms. Every run is a single point at a structure that r²SCAN relaxed in our DFT code, in a cell that a learned potential had quenched. A defect's structure is a minimum from a search about one site. It needn't be the lowest there, nor its charge the stable one. The cell has one defect for about 100 O, and a uniform background cancels any charge. Its O are matched to the perfect film's by the least movement, which also names any vacant site, and a distance from the defect is from the nearest of that site and its H. r²SCAN and LAK are meta-GGAs, and HSE06 is a screened hybrid. A quadrupole coupling, as NMR sees it, is C_Q = eQV_zz/h, where V_zz is the largest principal value in size of the electric field gradient at the nucleus, with the atoms at rest and no spin. η is that tensor's asymmetry, from 0 to 1, and near 1 the sign of C_Q means little. Q is 2.85783 for ²H, −25.58 for ¹⁷O, 772 for ¹¹⁵In, 107 for ⁷¹Ga and 122 for ⁶⁷Zn, in mb (Pyykkö, Mol. Phys. 116, 1328, 2018), the last good to 8%. The cores are frozen, so their polarisation is left out. The atoms described are any H, any hydroxyl's O, the nearest metal to any H on metal and, where electrons are trapped, the nearby metal or pair of metals whose spheres gain most s electrons in r²SCAN. Beside an H, those must also match the metals that hold the electrons in our DFT code. If that leaves no O or no metal, the most changed one is added, which is that within 4 Å whose 1s level the defect moves most, up or down. In, Ga and Zn count as bonded to O within 2.65, 2.35 and 2.5 Å, and to H within 2.45, 2.2 and 2.25, and H to O within 1.3. Against PySCF's r²SCAN with all electrons in 11 small molecules, the gradients at In, Ga and Zn were on average 10 to 12% too small with the usual potentials, and 2 to 4% with semicore ones, which free the next s and p shells. With either they were about 4% too small at O, and 3% too large at H. In four cells of amorphous InGaZnO₄, semicore potentials raised In's by 10%, Ga's by 9% and Zn's by 4%. No value here is corrected for that. In five defects' cells with the usual potentials, a cutoff of 600 eV or four k-points moved an element's in r²SCAN by under 1% on average. No larger cell was tried, and no second code has repeated a film. Against seven measured couplings of Zn, Ga and O in crystalline oxides and hydroxides, r²SCAN's median miss was 20%, which misses our bar of 15%, LAK's 20% and HSE06's 18%. r²SCAN's were 20 to 26% too small at three Ga, 43% at the one Zn, and up to 17% too large at three O. With semicore potentials, which we tried afterwards, its median miss was 18%. We found none at In or H, or in a film."], "members": [{"member": "cell 1, site 110, O 97 (GaZn3)", "note": "Its form leaves a lasting rearrangement of the film. Its form is of a sort that usually isn't the lowest at this charge.", "r²SCAN": 2.0, "LAK": 1.86, "HSE06": 2.1}, {"member": "cell 1, site 118, O 122 (GaZn3)", "note": "Its form is of a sort that usually isn't the lowest at this charge.", "r²SCAN": 4.23, "LAK": 4.07, "HSE06": 4.4}, {"member": "cell 1, site 138, O 138 (Ga2Zn2)", "note": "Its form is of a sort that usually isn't the lowest at this charge.", "r²SCAN": 3.51, "LAK": 3.34, "HSE06": 3.64}, {"member": "cell 1, site 151, O 152 (GaZn2)", "note": "Its form is of a sort that usually isn't the lowest at this charge.", "r²SCAN": 3.96, "LAK": 3.84, "HSE06": 4.04}, {"member": "cell 2, site 102, O 136 (Ga2Zn)", "note": "Its form is of a sort that usually isn't the lowest at this charge.", "r²SCAN": 4.06, "LAK": 3.78, "HSE06": 4.28}, {"member": "cell 2, site 115, O 120 (Ga2Zn)", "note": "Its form is of a sort that usually isn't the lowest at this charge.", "r²SCAN": 5.35, "LAK": 5.09, "HSE06": 5.45}, {"member": "cell 2, site 155, O 139 (Ga2Zn)", "note": "Its form is of a sort that usually isn't the lowest at this charge.", "r²SCAN": 4.47, "LAK": 4.28, "HSE06": 4.64}, {"member": "cell 2, site 98, O 122 (Ga3)", "note": "Its form is of a sort that usually isn't the lowest at this charge.", "r²SCAN": 4.8, "LAK": 4.51, "HSE06": 4.97}, {"member": "cell 3, site 128, O 151 (GaZn2)", "note": "Its form is of a sort that usually isn't the lowest at this charge.", "r²SCAN": 4.21, "LAK": 3.83, "HSE06": 4.41}, {"member": "cell 3, site 78, O 97 (Ga2Zn)", "note": "Its form is of a sort that usually isn't the lowest at this charge.", "r²SCAN": 4.91, "LAK": 4.68, "HSE06": 5.04}, {"member": "cell 3, site 80, O 151 (Ga2Zn2)", "note": "Its form is of a sort that usually isn't the lowest at this charge.", "r²SCAN": 3.85, "LAK": 3.71, "HSE06": 3.95}, {"member": "cell 3, site 89, O 156 (Zn4)", "note": "Its form leaves a lasting rearrangement of the film. Its form is of a sort that usually isn't the lowest at this charge.", "r²SCAN": 2.75, "LAK": 2.54, "HSE06": 2.87}, {"member": "cell 4, site 106, O 92 (Ga2Zn2)", "note": "Its form is of a sort that usually isn't the lowest at this charge.", "r²SCAN": 2.11, "LAK": 1.99, "HSE06": 2.19}, {"member": "cell 4, site 148, O 147 (Ga2Zn)", "note": "Its form leaves a lasting rearrangement of the film. Its form is of a sort that usually isn't the lowest at this charge.", "r²SCAN": 4.09, "LAK": 3.76, "HSE06": 4.22}, {"member": "cell 4, site 72, O 121 (Ga3Zn)", "note": "Its form leaves a lasting rearrangement of the film. Its form is of a sort that usually isn't the lowest at this charge.", "r²SCAN": 2.73, "LAK": 2.58, "HSE06": 2.82}, {"member": "cell 4, site 82, O 144 (GaZn2)", "note": "Its form leaves a lasting rearrangement of the film. Its form is of a sort that usually isn't the lowest at this charge.", "r²SCAN": 4.79, "LAK": 4.43, "HSE06": 4.94}, {"member": "cell 5, site 101, O 75 (GaZn3)", "note": "Its form leaves a lasting rearrangement of the film. Its form is of a sort that usually isn't the lowest at this charge.", "r²SCAN": 2.47, "LAK": 2.36, "HSE06": 2.55}, {"member": "cell 5, site 148, O 105 (GaZn2)", "note": "Its form is of a sort that usually isn't the lowest at this charge.", "r²SCAN": 3.33, "LAK": 3.11, "HSE06": 3.45}, {"member": "cell 5, site 79, O 147 (Ga2Zn2)", "note": "Its form leaves a lasting rearrangement of the film. Its form is of a sort that usually isn't the lowest at this charge.", "r²SCAN": 3.06, "LAK": 2.85, "HSE06": 3.18}, {"member": "cell 5, site 85, O 137 (Ga2Zn)", "note": "Its form is of a sort that usually isn't the lowest at this charge. Its form relaxes to another structure in HSE06.", "r²SCAN": 5.6, "LAK": 5.36, "HSE06": 5.72}, {"member": "cell 6, site 107, O 146 (GaZn3)", "note": "Its form is of a sort that usually isn't the lowest at this charge.", "r²SCAN": 3.46, "LAK": 3.29, "HSE06": 3.59}, {"member": "cell 6, site 135, O 125 (GaZn2)", "note": "Its form lies over another that a wider search found at its site. Its form is of a sort that usually isn't the lowest at this charge.", "r²SCAN": 4.13, "LAK": 4.02, "HSE06": 4.18}, {"member": "cell 6, site 135, from a later search, O 127 (Zn4)", "note": "Its form is of a sort that usually isn't the lowest at this charge.", "r²SCAN": 1.77, "LAK": 1.75, "HSE06": 1.79}, {"member": "cell 6, site 87, O 153 (GaZn2)", "note": "Its form is of a sort that usually isn't the lowest at this charge.", "r²SCAN": 5.49, "LAK": 5.22, "HSE06": 5.69}, {"member": "cell 6, site 89, O 93 (Ga2Zn)", "note": "Its form is of a sort that usually isn't the lowest at this charge.", "r²SCAN": 4.99, "LAK": 4.6, "HSE06": 5.18}, {"member": "cell 7, site 116, O 128 (Ga2Zn2)", "note": "Its form is of a sort that usually isn't the lowest at this charge.", "r²SCAN": 2.57, "LAK": 2.45, "HSE06": 2.6}, {"member": "cell 7, site 150, O 160 (Ga2Zn2)", "note": "Its form is of a sort that usually isn't the lowest at this charge.", "r²SCAN": 3.17, "LAK": 3.0, "HSE06": 3.36}, {"member": "cell 7, site 82, O 89 (Ga2Zn)", "note": "Its form is of a sort that usually isn't the lowest at this charge.", "r²SCAN": 5.65, "LAK": 5.29, "HSE06": 5.84}, {"note": "Its form leaves a lasting rearrangement of the film. Its form is of a sort that usually isn't the lowest at this charge.", "r²SCAN": 3.94, "LAK": 3.7, "HSE06": 4.07}, {"member": "cell 8, site 138, O 133 (GaZn3)", "note": "Its form is of a sort that usually isn't the lowest at this charge.", "r²SCAN": 4.09, "LAK": 3.8, "HSE06": 4.29}, {"member": "cell 8, site 152, O 77 (GaZn3)", "note": "Its form is of a sort that usually isn't the lowest at this charge.", "r²SCAN": 3.55, "LAK": 3.36, "HSE06": 3.65}, {"note": "Its form lies over another that a wider search found at its site. Its form is of a sort that usually isn't the lowest at this charge.", "r²SCAN": 3.98, "LAK": 3.8, "HSE06": 4.07}, {"note": "Its form leaves a lasting rearrangement of the film. Its form is of a sort that usually isn't the lowest at this charge.", "r²SCAN": 5.48, "LAK": 5.12, "HSE06": 5.7}, {"member": "cell 8, site 98, O 137 (GaZn2)", "note": "Its form is of a sort that usually isn't the lowest at this charge.", "r²SCAN": 4.3, "LAK": 4.1, "HSE06": 4.45}], "agreement": {"margin": 0.02, "all methods": {"on_each_member's_sign": {"agree": 34, "disagree": 0}, "on_each_pair's_order": {"agree": 535, "disagree": 14, "too_close_to_tell": 12}}, "LAK against r²SCAN": {"on_each_member's_sign": {"agree": 34, "disagree": 0}, "on_each_pair's_order": {"agree": 540, "disagree": 7, "too_close_to_tell": 14}, "mean_difference": -0.217, "mean_absolute_difference_as_percent_of_the_mean_size": 5.6, "mean_absolute_difference_in_changes_between_members_as_percent_of_their_mean_size": 8.4}, "HSE06 against r²SCAN": {"on_each_member's_sign": {"agree": 34, "disagree": 0}, "on_each_pair's_order": {"agree": 546, "disagree": 4, "too_close_to_tell": 11}, "mean_difference": 0.131, "mean_absolute_difference_as_percent_of_the_mean_size": 3.4, "mean_absolute_difference_in_changes_between_members_as_percent_of_their_mean_size": 4.9}}}, {"quantity": "the size of ⁶⁷Zn's C_Q at the nearest metal to an H on metal at charge −1, in MHz", "methods_and_checks": ["Plane-wave PAW DFT in VASP 6.6.1, with the potentials In_d, Ga_d_GW, Zn, O and H, at 450 eV, in a periodic amorphous cell of about 72 metal atoms, made self-consistent at the one k-point (¼, ¼, ¼). Each run begins with a rough one in PBEsol, which in a charged cell gives a BRMIX warning, as it starts from neutral atoms. Every run is a single point at a structure that r²SCAN relaxed in our DFT code, in a cell that a learned potential had quenched. A defect's structure is a minimum from a search about one site. It needn't be the lowest there, nor its charge the stable one. The cell has one defect for about 100 O, and a uniform background cancels any charge. Its O are matched to the perfect film's by the least movement, which also names any vacant site, and a distance from the defect is from the nearest of that site and its H. r²SCAN and LAK are meta-GGAs, and HSE06 is a screened hybrid. A quadrupole coupling, as NMR sees it, is C_Q = eQV_zz/h, where V_zz is the largest principal value in size of the electric field gradient at the nucleus, with the atoms at rest and no spin. η is that tensor's asymmetry, from 0 to 1, and near 1 the sign of C_Q means little. Q is 2.85783 for ²H, −25.58 for ¹⁷O, 772 for ¹¹⁵In, 107 for ⁷¹Ga and 122 for ⁶⁷Zn, in mb (Pyykkö, Mol. Phys. 116, 1328, 2018), the last good to 8%. The cores are frozen, so their polarisation is left out. The atoms described are any H, any hydroxyl's O, the nearest metal to any H on metal and, where electrons are trapped, the nearby metal or pair of metals whose spheres gain most s electrons in r²SCAN. Beside an H, those must also match the metals that hold the electrons in our DFT code. If that leaves no O or no metal, the most changed one is added, which is that within 4 Å whose 1s level the defect moves most, up or down. In, Ga and Zn count as bonded to O within 2.65, 2.35 and 2.5 Å, and to H within 2.45, 2.2 and 2.25, and H to O within 1.3. Against PySCF's r²SCAN with all electrons in 11 small molecules, the gradients at In, Ga and Zn were on average 10 to 12% too small with the usual potentials, and 2 to 4% with semicore ones, which free the next s and p shells. With either they were about 4% too small at O, and 3% too large at H. In four cells of amorphous InGaZnO₄, semicore potentials raised In's by 10%, Ga's by 9% and Zn's by 4%. No value here is corrected for that. In five defects' cells with the usual potentials, a cutoff of 600 eV or four k-points moved an element's in r²SCAN by under 1% on average. No larger cell was tried, and no second code has repeated a film. Against seven measured couplings of Zn, Ga and O in crystalline oxides and hydroxides, r²SCAN's median miss was 20%, which misses our bar of 15%, LAK's 20% and HSE06's 18%. r²SCAN's were 20 to 26% too small at three Ga, 43% at the one Zn, and up to 17% too large at three O. With semicore potentials, which we tried afterwards, its median miss was 18%. We found none at In or H, or in a film."], "members": [{"member": "cell 1, site 110, Zn 57 (3 O and 1 H)", "note": "Its form leaves a lasting rearrangement of the film. Its form is of a sort that usually isn't the lowest at this charge.", "r²SCAN": 33.4, "LAK": 34.2, "HSE06": 33.9}, {"member": "cell 1, site 118, Zn 54 (4 O and 1 H)", "note": "Its form is of a sort that usually isn't the lowest at this charge.", "r²SCAN": 23.6, "LAK": 24.5, "HSE06": 24.3}, {"member": "cell 1, site 138, Zn 63 (4 O and 1 H)", "note": "Its form is of a sort that usually isn't the lowest at this charge.", "r²SCAN": 24.3, "LAK": 25.0, "HSE06": 25.4}, {"member": "cell 1, site 151, Zn 50 (3 O and 1 H)", "note": "Its form is of a sort that usually isn't the lowest at this charge.", "r²SCAN": 25.6, "LAK": 26.2, "HSE06": 26.2}, {"member": "cell 2, site 102, Zn 64 (3 O and 1 H)", "note": "Its form is of a sort that usually isn't the lowest at this charge.", "r²SCAN": 29.2, "LAK": 29.9, "HSE06": 30.0}, {"member": "cell 2, site 115, Zn 41 (3 O and 1 H)", "note": "Its form is of a sort that usually isn't the lowest at this charge.", "r²SCAN": 18.9, "LAK": 19.3, "HSE06": 19.8}, {"member": "cell 3, site 128, Zn 66 (3 O and 1 H)", "note": "Its form is of a sort that usually isn't the lowest at this charge.", "r²SCAN": 14.9, "LAK": 15.1, "HSE06": 15.5}, {"member": "cell 3, site 78, Zn 57 (3 O and 1 H)", "note": "Its form is of a sort that usually isn't the lowest at this charge.", "r²SCAN": 35.1, "LAK": 35.7, "HSE06": 35.7}, {"member": "cell 3, site 80, Zn 62 (4 O and 1 H)", "note": "Its form is of a sort that usually isn't the lowest at this charge.", "r²SCAN": 22.4, "LAK": 23.3, "HSE06": 23.4}, {"member": "cell 3, site 89, Zn 60 (3 O and 1 H)", "note": "Its form leaves a lasting rearrangement of the film. Its form is of a sort that usually isn't the lowest at this charge.", "r²SCAN": 25.4, "LAK": 25.3, "HSE06": 26.3}, {"member": "cell 4, site 72, Zn 39 (3 O and 1 H)", "note": "Its form leaves a lasting rearrangement of the film. Its form is of a sort that usually isn't the lowest at this charge.", "r²SCAN": 30.4, "LAK": 30.9, "HSE06": 31.5}, {"member": "cell 4, site 82, Zn 70 (3 O and 1 H)", "note": "Its form leaves a lasting rearrangement of the film. Its form is of a sort that usually isn't the lowest at this charge.", "r²SCAN": 25.9, "LAK": 26.3, "HSE06": 26.6}, {"member": "cell 5, site 101, Zn 68 (3 O and 1 H)", "note": "Its form leaves a lasting rearrangement of the film. Its form is of a sort that usually isn't the lowest at this charge.", "r²SCAN": 18.6, "LAK": 19.0, "HSE06": 19.1}, {"member": "cell 5, site 148, Zn 48 (3 O and 1 H)", "note": "Its form is of a sort that usually isn't the lowest at this charge.", "r²SCAN": 15.3, "LAK": 15.7, "HSE06": 15.9}, {"member": "cell 5, site 79, Zn 64 (3 O and 1 H)", "note": "Its form leaves a lasting rearrangement of the film. Its form is of a sort that usually isn't the lowest at this charge.", "r²SCAN": 22.5, "LAK": 23.0, "HSE06": 23.7}, {"member": "cell 5, site 85, Zn 54 (4 O and 1 H)", "note": "Its form is of a sort that usually isn't the lowest at this charge. Its form relaxes to another structure in HSE06.", "r²SCAN": 17.6, "LAK": 18.0, "HSE06": 18.7}, {"member": "cell 6, site 107, Zn 40 (4 O and 1 H)", "note": "Its form is of a sort that usually isn't the lowest at this charge.", "r²SCAN": 22.7, "LAK": 23.4, "HSE06": 23.8}, {"member": "cell 6, site 135, from a later search, Zn 43 (3 O and 1 H)", "note": "Its form is of a sort that usually isn't the lowest at this charge.", "r²SCAN": 16.8, "LAK": 17.0, "HSE06": 17.6}, {"member": "cell 6, site 87, Zn 49 (3 O and 1 H)", "note": "Its form is of a sort that usually isn't the lowest at this charge.", "r²SCAN": 31.9, "LAK": 32.1, "HSE06": 33.6}, {"member": "cell 6, site 89, Zn 45 (4 O and 1 H)", "note": "Its form is of a sort that usually isn't the lowest at this charge.", "r²SCAN": 24.1, "LAK": 24.8, "HSE06": 25.3}, {"member": "cell 7, site 150, Zn 68 (4 O and 1 H)", "note": "Its form is of a sort that usually isn't the lowest at this charge.", "r²SCAN": 22.0, "LAK": 22.3, "HSE06": 22.8}, {"member": "cell 7, site 82, Zn 62 (4 O and 1 H)", "note": "Its form is of a sort that usually isn't the lowest at this charge.", "r²SCAN": 12.5, "LAK": 13.1, "HSE06": 13.3}, {"member": "cell 8, site 138, Zn 68 (3 O and 1 H)", "note": "Its form is of a sort that usually isn't the lowest at this charge.", "r²SCAN": 23.7, "LAK": 23.9, "HSE06": 24.8}, {"member": "cell 8, site 152, Zn 66 (3 O and 1 H)", "note": "Its form is of a sort that usually isn't the lowest at this charge.", "r²SCAN": 18.9, "LAK": 18.8, "HSE06": 19.7}, {"member": "cell 8, site 98, Zn 41 (3 O and 1 H)", "note": "Its form is of a sort that usually isn't the lowest at this charge.", "r²SCAN": 16.8, "LAK": 17.2, "HSE06": 17.3}], "agreement": {"margin": 0.2, "all methods": {"on_each_member's_sign": {"agree": 25, "disagree": 0}, "on_each_pair's_order": {"agree": 290, "disagree": 2, "too_close_to_tell": 8}}, "LAK against r²SCAN": {"on_each_member's_sign": {"agree": 25, "disagree": 0}, "on_each_pair's_order": {"agree": 290, "disagree": 0, "too_close_to_tell": 10}, "mean_difference": 0.46, "mean_absolute_difference_as_percent_of_the_mean_size": 2.1, "mean_absolute_difference_in_changes_between_members_as_percent_of_their_mean_size": 4.5}, "HSE06 against r²SCAN": {"on_each_member's_sign": {"agree": 25, "disagree": 0}, "on_each_pair's_order": {"agree": 293, "disagree": 0, "too_close_to_tell": 7}, "mean_difference": 0.868, "mean_absolute_difference_as_percent_of_the_mean_size": 3.8, "mean_absolute_difference_in_changes_between_members_as_percent_of_their_mean_size": 4.7}}}, {"quantity": "the size of ⁶⁷Zn's C_Q at a metal with a share of the trapped electrons at charge −1 (with two electrons trapped on metals), in MHz", "methods_and_checks": ["Plane-wave PAW DFT in VASP 6.6.1, with the potentials In_d, Ga_d_GW, Zn, O and H, at 450 eV, in a periodic amorphous cell of about 72 metal atoms, made self-consistent at the one k-point (¼, ¼, ¼). Each run begins with a rough one in PBEsol, which in a charged cell gives a BRMIX warning, as it starts from neutral atoms. Every run is a single point at a structure that r²SCAN relaxed in our DFT code, in a cell that a learned potential had quenched. A defect's structure is a minimum from a search about one site. It needn't be the lowest there, nor its charge the stable one. The cell has one defect for about 100 O, and a uniform background cancels any charge. Its O are matched to the perfect film's by the least movement, which also names any vacant site, and a distance from the defect is from the nearest of that site and its H. r²SCAN and LAK are meta-GGAs, and HSE06 is a screened hybrid. A quadrupole coupling, as NMR sees it, is C_Q = eQV_zz/h, where V_zz is the largest principal value in size of the electric field gradient at the nucleus, with the atoms at rest and no spin. η is that tensor's asymmetry, from 0 to 1, and near 1 the sign of C_Q means little. Q is 2.85783 for ²H, −25.58 for ¹⁷O, 772 for ¹¹⁵In, 107 for ⁷¹Ga and 122 for ⁶⁷Zn, in mb (Pyykkö, Mol. Phys. 116, 1328, 2018), the last good to 8%. The cores are frozen, so their polarisation is left out. The atoms described are any H, any hydroxyl's O, the nearest metal to any H on metal and, where electrons are trapped, the nearby metal or pair of metals whose spheres gain most s electrons in r²SCAN. Beside an H, those must also match the metals that hold the electrons in our DFT code. If that leaves no O or no metal, the most changed one is added, which is that within 4 Å whose 1s level the defect moves most, up or down. In, Ga and Zn count as bonded to O within 2.65, 2.35 and 2.5 Å, and to H within 2.45, 2.2 and 2.25, and H to O within 1.3. Against PySCF's r²SCAN with all electrons in 11 small molecules, the gradients at In, Ga and Zn were on average 10 to 12% too small with the usual potentials, and 2 to 4% with semicore ones, which free the next s and p shells. With either they were about 4% too small at O, and 3% too large at H. In four cells of amorphous InGaZnO₄, semicore potentials raised In's by 10%, Ga's by 9% and Zn's by 4%. No value here is corrected for that. In five defects' cells with the usual potentials, a cutoff of 600 eV or four k-points moved an element's in r²SCAN by under 1% on average. No larger cell was tried, and no second code has repeated a film. Against seven measured couplings of Zn, Ga and O in crystalline oxides and hydroxides, r²SCAN's median miss was 20%, which misses our bar of 15%, LAK's 20% and HSE06's 18%. r²SCAN's were 20 to 26% too small at three Ga, 43% at the one Zn, and up to 17% too large at three O. With semicore potentials, which we tried afterwards, its median miss was 18%. We found none at In or H, or in a film."], "members": [{"member": "cell 1, site 118, Zn 61 (3 O)", "note": "Its form lies over another that a wider search found at its site. Its form is of a sort that in HSE06 is almost never as stable as charge +1, except in Ga-rich films with no In.", "r²SCAN": 12.8, "LAK": 13.1, "HSE06": 13.5}, {"member": "cell 1, site 118, Zn 71 (3 O)", "note": "Its form lies over another that a wider search found at its site. Its form is of a sort that in HSE06 is almost never as stable as charge +1, except in Ga-rich films with no In.", "r²SCAN": 32.2, "LAK": 33.0}, {"member": "cell 1, site 138, Zn 42 (3 O)", "note": "Its form is shallow in r²SCAN, and may ionise in a larger cell. Its form leaves a lasting rearrangement of the film. Its form is of a sort that in HSE06 is almost never as stable as charge +1, except in Ga-rich films with no In.", "r²SCAN": 13.2, "LAK": 14.1, "HSE06": 15.4}, {"member": "cell 2, site 102, Zn 61 (3 O)", "note": "Its form leaves a lasting rearrangement of the film. Its form is of a sort that in HSE06 is almost never as stable as charge +1, except in Ga-rich films with no In.", "r²SCAN": 19.5, "LAK": 20.1, "HSE06": 20.7}, {"member": "cell 2, site 115, Zn 50 (3 O)", "note": "Its form is shallow in r²SCAN, and may ionise in a larger cell. Its form leaves a lasting rearrangement of the film. Its form lies over another that a wider search found at its site. Its form is of a sort that in HSE06 is almost never as stable as charge +1, except in Ga-rich films with no In.", "r²SCAN": 19.7, "LAK": 20.2, "HSE06": 21.0}, {"member": "cell 2, site 115, Zn 55 (3 O)", "note": "Its form is shallow in r²SCAN, and may ionise in a larger cell. Its form leaves a lasting rearrangement of the film. Its form lies over another that a wider search found at its site. Its form is of a sort that in HSE06 is almost never as stable as charge +1, except in Ga-rich films with no In.", "r²SCAN": 20.4, "LAK": 21.0, "HSE06": 21.0}, {"member": "cell 2, site 155, Zn 68 (3 O)", "note": "Its form leaves a lasting rearrangement of the film. Its form is of a sort that in HSE06 is almost never as stable as charge +1, except in Ga-rich films with no In.", "r²SCAN": 23.9, "LAK": 24.5, "HSE06": 24.9}, {"member": "cell 2, site 155, Zn 69 (3 O)", "note": "Its form leaves a lasting rearrangement of the film. Its form is of a sort that in HSE06 is almost never as stable as charge +1, except in Ga-rich films with no In.", "r²SCAN": 19.3, "LAK": 20.0, "HSE06": 20.3}, {"member": "cell 2, site 98, Zn 44 (3 O)", "note": "Its form leaves a lasting rearrangement of the film. Its form is of a sort that in HSE06 is almost never as stable as charge +1, except in Ga-rich films with no In.", "r²SCAN": 13.8, "LAK": 14.3, "HSE06": 14.6}, {"member": "cell 2, site 98, Zn 50 (2 O)", "note": "Its form leaves a lasting rearrangement of the film. Its form is of a sort that in HSE06 is almost never as stable as charge +1, except in Ga-rich films with no In.", "r²SCAN": 40.0, "LAK": 40.8, "HSE06": 40.9}, {"member": "cell 3, site 128, Zn 52 (3 O)", "note": "Its form leaves a lasting rearrangement of the film. Its form is of a sort that in HSE06 is almost never as stable as charge +1, except in Ga-rich films with no In.", "r²SCAN": 28.7, "LAK": 29.2, "HSE06": 30.0}, {"member": "cell 3, site 78, Zn 56 (3 O)", "note": "Its form leaves a lasting rearrangement of the film. Its form is of a sort that in HSE06 is almost never as stable as charge +1, except in Ga-rich films with no In.", "r²SCAN": 16.5, "LAK": 16.8, "HSE06": 17.0}, {"member": "cell 3, site 89, Zn 58 (3 O)", "note": "Its form leaves a lasting rearrangement of the film. Its form is of a sort that in HSE06 is almost never as stable as charge +1, except in Ga-rich films with no In.", "r²SCAN": 43.2, "LAK": 44.1, "HSE06": 44.2}, {"member": "cell 4, site 106, Zn 36 (3 O)", "note": "Its form lies over another that a wider search found at its site. Its form is of a sort that in HSE06 is almost never as stable as charge +1, except in Ga-rich films with no In.", "r²SCAN": 26.8, "LAK": 27.4, "HSE06": 27.5}, {"member": "cell 4, site 148, Zn 71 (2 O)", "note": "Its form leaves a lasting rearrangement of the film. Its form is of a sort that in HSE06 is almost never as stable as charge +1, except in Ga-rich films with no In.", "r²SCAN": 47.3, "LAK": 47.8, "HSE06": 48.3}, {"member": "cell 4, site 72, Zn 56 (2 O)", "note": "Its form leaves a lasting rearrangement of the film. Its form is of a sort that in HSE06 is almost never as stable as charge +1, except in Ga-rich films with no In.", "r²SCAN": 44.6, "LAK": 45.3, "HSE06": 46.9}, {"member": "cell 5, site 148, Zn 68 (3 O)", "note": "Its form leaves a lasting rearrangement of the film. Its form is of a sort that in HSE06 is almost never as stable as charge +1, except in Ga-rich films with no In.", "r²SCAN": 29.2, "LAK": 30.0, "HSE06": 30.9}, {"member": "cell 5, site 85, Zn 55 (3 O)", "note": "Its form is of a sort that in HSE06 is almost never as stable as charge +1, except in Ga-rich films with no In.", "r²SCAN": 15.9, "LAK": 16.0, "HSE06": 16.0}, {"member": "cell 6, site 107, Zn 62 (3 O)", "note": "Its form is of a sort that in HSE06 is almost never as stable as charge +1, except in Ga-rich films with no In.", "r²SCAN": 27.2, "LAK": 27.8, "HSE06": 27.9}, {"member": "cell 6, site 135, Zn 36 (3 O)", "note": "Its form leaves a lasting rearrangement of the film. Its form lies over another that a wider search found at its site. Its form is of a sort that in HSE06 is almost never as stable as charge +1, except in Ga-rich films with no In.", "r²SCAN": 16.2, "LAK": 17.0, "HSE06": 17.9}, {"member": "cell 6, site 135, from a search of the whole cell, Zn 39 (2 O)", "note": "Its form leaves a lasting rearrangement of the film. Its form is of a sort that in HSE06 is almost never as stable as charge +1, except in Ga-rich films with no In.", "r²SCAN": 39.6, "LAK": 40.5, "HSE06": 40.5}, {"member": "cell 6, site 87, Zn 62 (2 O)", "note": "Its form is of a sort that in HSE06 is almost never as stable as charge +1, except in Ga-rich films with no In.", "r²SCAN": 44.4, "LAK": 45.1, "HSE06": 45.3}, {"member": "cell 7, site 116, Zn 47 (3 O)", "note": "Its form is of a sort that in HSE06 is almost never as stable as charge +1, except in Ga-rich films with no In.", "r²SCAN": 27.4, "LAK": 28.1}, {"member": "cell 7, site 87, Zn 63 (3 O)", "note": "Its form leaves a lasting rearrangement of the film. Its form is of a sort that in HSE06 is almost never as stable as charge +1, except in Ga-rich films with no In.", "r²SCAN": 27.7, "LAK": 28.6, "HSE06": 29.2}, {"member": "cell 8, site 152, Zn 58 (3 O)", "note": "Its form leaves a lasting rearrangement of the film. Its form is of a sort that in HSE06 is almost never as stable as charge +1, except in Ga-rich films with no In.", "r²SCAN": 30.4, "LAK": 31.1, "HSE06": 31.3}, {"note": "Its form lies over another that a wider search found at its site. Its form is of a sort that in HSE06 is almost never as stable as charge +1, except in Ga-rich films with no In."}, {"member": "cell 8, site 98, Zn 65 (3 O)", "note": "Its form leaves a lasting rearrangement of the film. Its form is of a sort that in HSE06 is almost never as stable as charge +1, except in Ga-rich films with no In.", "r²SCAN": 22.0, "LAK": 22.8, "HSE06": 23.3}]}, {"quantity": "the size of ⁶⁷Zn's C_Q at the most changed metal within 4 Å at charge +1, in MHz", "methods_and_checks": ["Plane-wave PAW DFT in VASP 6.6.1, with the potentials In_d, Ga_d_GW, Zn, O and H, at 450 eV, in a periodic amorphous cell of about 72 metal atoms, made self-consistent at the one k-point (¼, ¼, ¼). Each run begins with a rough one in PBEsol, which in a charged cell gives a BRMIX warning, as it starts from neutral atoms. Every run is a single point at a structure that r²SCAN relaxed in our DFT code, in a cell that a learned potential had quenched. A defect's structure is a minimum from a search about one site. It needn't be the lowest there, nor its charge the stable one. The cell has one defect for about 100 O, and a uniform background cancels any charge. Its O are matched to the perfect film's by the least movement, which also names any vacant site, and a distance from the defect is from the nearest of that site and its H. r²SCAN and LAK are meta-GGAs, and HSE06 is a screened hybrid. A quadrupole coupling, as NMR sees it, is C_Q = eQV_zz/h, where V_zz is the largest principal value in size of the electric field gradient at the nucleus, with the atoms at rest and no spin. η is that tensor's asymmetry, from 0 to 1, and near 1 the sign of C_Q means little. Q is 2.85783 for ²H, −25.58 for ¹⁷O, 772 for ¹¹⁵In, 107 for ⁷¹Ga and 122 for ⁶⁷Zn, in mb (Pyykkö, Mol. Phys. 116, 1328, 2018), the last good to 8%. The cores are frozen, so their polarisation is left out. The atoms described are any H, any hydroxyl's O, the nearest metal to any H on metal and, where electrons are trapped, the nearby metal or pair of metals whose spheres gain most s electrons in r²SCAN. Beside an H, those must also match the metals that hold the electrons in our DFT code. If that leaves no O or no metal, the most changed one is added, which is that within 4 Å whose 1s level the defect moves most, up or down. In, Ga and Zn count as bonded to O within 2.65, 2.35 and 2.5 Å, and to H within 2.45, 2.2 and 2.25, and H to O within 1.3. Against PySCF's r²SCAN with all electrons in 11 small molecules, the gradients at In, Ga and Zn were on average 10 to 12% too small with the usual potentials, and 2 to 4% with semicore ones, which free the next s and p shells. With either they were about 4% too small at O, and 3% too large at H. In four cells of amorphous InGaZnO₄, semicore potentials raised In's by 10%, Ga's by 9% and Zn's by 4%. No value here is corrected for that. In five defects' cells with the usual potentials, a cutoff of 600 eV or four k-points moved an element's in r²SCAN by under 1% on average. No larger cell was tried, and no second code has repeated a film. Against seven measured couplings of Zn, Ga and O in crystalline oxides and hydroxides, r²SCAN's median miss was 20%, which misses our bar of 15%, LAK's 20% and HSE06's 18%. r²SCAN's were 20 to 26% too small at three Ga, 43% at the one Zn, and up to 17% too large at three O. With semicore potentials, which we tried afterwards, its median miss was 18%. We found none at In or H, or in a film."], "members": [{"member": "cell 1, site 118, Zn 69 (4 O)", "note": "Its form leaves a lasting rearrangement of the film.", "r²SCAN": 40.0, "LAK": 40.9, "HSE06": 40.6}, {"member": "cell 1, site 151, Zn 53 (4 O)", "r²SCAN": 42.0, "LAK": 42.7, "HSE06": 42.6}, {"member": "cell 3, site 78, Zn 43 (4 O)", "r²SCAN": 25.2, "LAK": 25.4, "HSE06": 26.3}, {"member": "cell 3, site 80, Zn 39 (4 O)", "note": "Its form lies over another that a wider search found at its site.", "r²SCAN": 12.3, "LAK": 12.4, "HSE06": 12.2}, {"member": "cell 3, site 89, Zn 60 (3 O)", "r²SCAN": 46.4, "LAK": 47.0, "HSE06": 47.4}, {"member": "cell 4, site 148, Zn 41 (4 O)", "note": "Its form lies over another that a wider search found at its site.", "r²SCAN": 32.9, "HSE06": 33.4}, {"member": "cell 4, site 148, from a later search, Zn 41 (4 O)", "r²SCAN": 20.1, "LAK": 20.5, "HSE06": 20.7}, {"member": "cell 4, site 82, Zn 53 (4 O)", "note": "Its form leaves a lasting rearrangement of the film.", "r²SCAN": 14.6, "LAK": 14.9, "HSE06": 14.8}, {"member": "cell 5, site 101, Zn 53 (4 O)", "note": "Its form leaves a lasting rearrangement of the film.", "r²SCAN": 24.8, "LAK": 25.0, "HSE06": 26.0}, {"member": "cell 5, site 148, Zn 53 (4 O)", "note": "Its form leaves a lasting rearrangement of the film.", "r²SCAN": 26.8, "LAK": 27.1, "HSE06": 27.0}, {"member": "cell 5, site 85, Zn 64 (4 O)", "r²SCAN": 37.2, "LAK": 37.2, "HSE06": 39.1}, {"member": "cell 6, site 89, Zn 69 (5 O)", "note": "Its form leaves a lasting rearrangement of the film.", "r²SCAN": 18.4, "LAK": 18.8, "HSE06": 18.6}, {"member": "cell 7, site 150, Zn 68 (3 O)", "r²SCAN": 50.0, "LAK": 50.7, "HSE06": 50.5}, {"member": "cell 8, site 98, Zn 51 (4 O)", "r²SCAN": 22.1, "LAK": 22.4, "HSE06": 22.9}]}, {"quantity": "the size of ⁷¹Ga's C_Q at the nearest metal to an H on metal at charge −1, in MHz", "methods_and_checks": ["Plane-wave PAW DFT in VASP 6.6.1, with the potentials In_d, Ga_d_GW, Zn, O and H, at 450 eV, in a periodic amorphous cell of about 72 metal atoms, made self-consistent at the one k-point (¼, ¼, ¼). Each run begins with a rough one in PBEsol, which in a charged cell gives a BRMIX warning, as it starts from neutral atoms. Every run is a single point at a structure that r²SCAN relaxed in our DFT code, in a cell that a learned potential had quenched. A defect's structure is a minimum from a search about one site. It needn't be the lowest there, nor its charge the stable one. The cell has one defect for about 100 O, and a uniform background cancels any charge. Its O are matched to the perfect film's by the least movement, which also names any vacant site, and a distance from the defect is from the nearest of that site and its H. r²SCAN and LAK are meta-GGAs, and HSE06 is a screened hybrid. A quadrupole coupling, as NMR sees it, is C_Q = eQV_zz/h, where V_zz is the largest principal value in size of the electric field gradient at the nucleus, with the atoms at rest and no spin. η is that tensor's asymmetry, from 0 to 1, and near 1 the sign of C_Q means little. Q is 2.85783 for ²H, −25.58 for ¹⁷O, 772 for ¹¹⁵In, 107 for ⁷¹Ga and 122 for ⁶⁷Zn, in mb (Pyykkö, Mol. Phys. 116, 1328, 2018), the last good to 8%. The cores are frozen, so their polarisation is left out. The atoms described are any H, any hydroxyl's O, the nearest metal to any H on metal and, where electrons are trapped, the nearby metal or pair of metals whose spheres gain most s electrons in r²SCAN. Beside an H, those must also match the metals that hold the electrons in our DFT code. If that leaves no O or no metal, the most changed one is added, which is that within 4 Å whose 1s level the defect moves most, up or down. In, Ga and Zn count as bonded to O within 2.65, 2.35 and 2.5 Å, and to H within 2.45, 2.2 and 2.25, and H to O within 1.3. Against PySCF's r²SCAN with all electrons in 11 small molecules, the gradients at In, Ga and Zn were on average 10 to 12% too small with the usual potentials, and 2 to 4% with semicore ones, which free the next s and p shells. With either they were about 4% too small at O, and 3% too large at H. In four cells of amorphous InGaZnO₄, semicore potentials raised In's by 10%, Ga's by 9% and Zn's by 4%. No value here is corrected for that. In five defects' cells with the usual potentials, a cutoff of 600 eV or four k-points moved an element's in r²SCAN by under 1% on average. No larger cell was tried, and no second code has repeated a film. Against seven measured couplings of Zn, Ga and O in crystalline oxides and hydroxides, r²SCAN's median miss was 20%, which misses our bar of 15%, LAK's 20% and HSE06's 18%. r²SCAN's were 20 to 26% too small at three Ga, 43% at the one Zn, and up to 17% too large at three O. With semicore potentials, which we tried afterwards, its median miss was 18%. We found none at In or H, or in a film."], "members": [{"member": "cell 2, site 155, Ga 28 (3 O and 1 H)", "note": "Its form is of a sort that usually isn't the lowest at this charge.", "r²SCAN": 21.0, "LAK": 20.9, "HSE06": 21.6}, {"member": "cell 2, site 98, Ga 30 (3 O and 1 H)", "note": "Its form is of a sort that usually isn't the lowest at this charge.", "r²SCAN": 13.3, "LAK": 13.1, "HSE06": 13.6}, {"member": "cell 4, site 106, Ga 4 (5 O and 1 H)", "note": "Its form is of a sort that usually isn't the lowest at this charge.", "LAK": 34.0, "HSE06": 34.4}, {"member": "cell 4, site 148, Ga 10 (3 O and 1 H)", "note": "Its form leaves a lasting rearrangement of the film. Its form is of a sort that usually isn't the lowest at this charge.", "r²SCAN": 23.2, "LAK": 23.1, "HSE06": 23.7}, {"member": "cell 6, site 135, Ga 22 (3 O and 1 H)", "note": "Its form lies over another that a wider search found at its site. Its form is of a sort that usually isn't the lowest at this charge.", "r²SCAN": 38.1, "LAK": 38.4, "HSE06": 39.2}, {"member": "cell 7, site 116, Ga 35 (3 O and 1 H)", "note": "Its form is of a sort that usually isn't the lowest at this charge.", "r²SCAN": 20.8, "LAK": 20.7, "HSE06": 21.2}, {"member": "cell 7, site 87, Ga 11 (3 O and 1 H)", "note": "Its form leaves a lasting rearrangement of the film. Its form is of a sort that usually isn't the lowest at this charge.", "r²SCAN": 13.2, "LAK": 13.3, "HSE06": 13.6}, {"note": "Its form lies over another that a wider search found at its site. Its form is of a sort that usually isn't the lowest at this charge.", "r²SCAN": 35.6, "LAK": 35.9, "HSE06": 36.9}, {"note": "Its form leaves a lasting rearrangement of the film. Its form is of a sort that usually isn't the lowest at this charge.", "r²SCAN": 35.6, "LAK": 36.0, "HSE06": 37.0}]}]}